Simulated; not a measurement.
{"material": "Na in hcp Co at 600 K", "family": "solutes at the grain boundaries of liners, plugs and other chip metals", "design": {"metal": "hcp Co", "solute": "Na", "kelvin": 600}, "subject": "A solute's segregation to high-angle grain boundaries of a metal", "method": "The DFT code: r²SCAN with PAW at 420 eV and Gaussian smearing of 0.2 eV, extrapolated to none, with spin where the host is Co, and a starting spin on solutes that may keep one. One solute lies in a crystal of 96 to 128 atoms, or at one of three high-angle boundaries in a periodic bicrystal of 80 to 112. The learned potential PET-OMat (or PET-MAD, for Ti, and for O and F in Co, Mo and W) picks up to four sites at each, and DFT relaxes them. The boundaries' widths, the harmonic vibrations and the thermal expansion come from such a potential. White and Coghlan's isotherm combines the sites. Each energy is corrected, from DFT's stress, for the strain that the cell would release if the grain could swell or the boundary widen. The boundary's stiffness is the potential's.", "check_against_measurements": {"summary": "No usable free energy of one solute was found measured in any of these metals, so the checks are on others. On fourteen pairs in Cu, Ni, Al, Pt and Nb, the change between two solutes was 0.28 eV off, against 0.46 for predicting no change, and on ten in Fe it was 0.55 against 0.35, mostly since P and S were 1.1 and 0.7 eV too strong, with nearly every large change in the right direction. The measured values were about 0.6 of ours, so the error grows with the strength. Four pairs in hcp metals were checked, which is too few for a verdict. Ca and Y in Mg (−0.37 and −0.25 eV) were near the −0.32 and −0.27 that we derived from single boundaries' profiles (Mouhib 2024, whose own value from the peak is about −0.16, and Robson 2016). Co and Cr in Zr were too strong by 1.2 and 0.5 eV, against tracer diffusion's −0.07 and 0 (Corvalán Moya 2007), and the cause is unchecked. In an as-grown Ru film, which needn't be at equilibrium, one impurity that segregates in our calculation wasn't enriched at the boundaries (Wang and co-workers). Nothing checks the deepest site or the added volume, and the clean boundaries' energies, which the reports print, failed a check against hot metals, by threefold in W and Mo.", "properties": {"free energy of segregation to the boundaries": {"bar": "unchecked", "least_change_taken_as_resolved": "0.7 eV"}}, "failed": {"a clean boundary's energy": "an error in a change of 0.60 in the logarithm, against a bar of 0.30 and 0.50 for predicting no change"}}, "limits": "Three ordered boundaries stand for a polycrystal's. The sites fill independently, so solutes neither attract nor repel one another, beyond their own images 5 to 10 Å away. Whether the solute would dissolve or precipitate isn't tested. A site is set aside if the boundary rebuilds around it and stays so without the solute. In the small cell one grain can slide about 1 Å towards a solute. Such sites are kept, and their number is rough. A solute with no preference comes out near −0.05 eV, since the sites that are counted can make several monolayers. The boundaries in Ti, hcp Co and Au include twins or other boundaries of low energy, since some that are more general rebuild in the potential. r²SCAN in the DFT code gives hcp Co a fault of −75 mJ/m², against a measured 27 (Korner 1983), and magnetises Pd, which is held nonmagnetic here. The causes are unchecked. A solute with spin starts from one state in each cell, and no lower one is sought. In test cells of non-magnetic metals, of which only Cu's had a grain boundary, other starts lowered none by more than 0.13 eV, except Co in Au (0.7 eV). At the twist boundaries of Ti and hcp Co, the k-mesh lacks some of the cell's symmetry along its long axis, which the DFT code may warn of. The effect wasn't measured.", "values": [{"property": "volume that one dissolved atom adds", "value": 6.952, "unit": "Å³"}, {"property": "free energy of segregation to the boundaries", "value": -0.733, "unit": "eV"}, {"property": "segregation energy at the deepest site that was calculated", "value": -0.807, "unit": "eV"}], "free_energy_of_segregation_eV_by_kelvin": {"400": -0.731, "500": -0.731, "600": -0.733, "700": -0.737, "800": -0.743, "900": -0.75}, "report": "Co is hcp here, with a = 2.471 Å, c = 4.017 Å and a bulk modulus of 233 GPa, and is ferromagnetic, with 1.88 µB an atom.\nIn the grain, Na (in place of one Co, 12 neighbours at 2.55 Å and the next at 3.45) changes the volume by +6.95 Å³, or +65% of one Co atom's. The learned potential PET-OMat relaxed that cell, and r²SCAN relaxed it further.\nThe energy to move one Na from the grain to each site, without vibrations, so that a negative one attracts it. The learned potential PET-OMat picked and first relaxed these sites, and r²SCAN in the DFT code relaxed them further wherever its forces asked for that. A site's number names a place in that clean boundary, and is the same for every solute in this metal. Its count can take in other sites that are nearly alike.\n  (11-22) twin, clean 0.46 J/m² at 0 K:\n    -0.72 eV, counted as 19.8 sites/nm² (in place of one Co, 0.3 Å from site 1, with like sites only 2.31 Å apart, 12 neighbours at 2.45–2.97 Å and the next at 3.30)\n    -0.59 eV, counted as 9.9 sites/nm² (in place of one Co, 0.1 Å from site 3, with like sites only 2.48 Å apart, 12 neighbours at 2.56–2.69 Å and the next at 3.29)\n    -0.49 eV, counted as 19.8 sites/nm² (in place of one Co, 0.3 Å from site 2, with like sites only 2.46 Å apart, 12 neighbours at 2.48–2.72 Å and the next at 3.35)\n    Sites set aside, since the metal stayed rebuilt in the potential once the solute was gone: 1.\n  (10-13) twin, clean 0.31 J/m² at 0 K:\n    -0.73 eV, counted as 5.3 sites/nm² (in place of one Co, 0.0 Å from site 4, with like sites only 2.47 Å apart, 12 neighbours at 2.55–2.68 Å and the next at 3.42)\n    -0.44 eV, counted as 5.3 sites/nm² (in place of one Co, 0.3 Å from site 1, with like sites only 2.33 Å apart, 11 neighbours at 2.41–2.69 Å and the next at 3.22)\n    -0.41 eV, counted as 5.3 sites/nm² (in place of one Co, 0.2 Å from site 1, with like sites only 2.33 Å apart, 11 neighbours at 2.40–2.67 Å and the next at 3.23)\n  Σ7(0001) twist, clean 0.39 J/m² at 0 K:\n    -0.81 eV, counted as 16.2 sites/nm² (in place of one Co, 0.4 Å from site 1, with like sites only 2.26 Å apart, 10 neighbours at 2.32–2.64 Å and the next at 3.12)\nTo the three boundaries together, at 600 K and a quarter of a monolayer, the free energy of segregation is -0.73 eV. It would be -0.74 without the vibrations and thermal expansion, which are the learned potential's, on the structures that it relaxed.\nThe isotherm gives every solute a lone atom's energy, even on neighbouring sites. If only every second one could fill where like sites are marked as close, and no site but those listed, the free energy would be -0.68 eV.", "cells": [{"cell": "clean grain", "dft_version": "0.2.0", "k_mesh": [7, 7, 5], "energy_eV": -492626.2541884353, "stress_GPa": [[-0.0817, 0.0, -0.0], [0.0, -0.0817, -0.0], [-0.0, -0.0, -0.3744]], "total_site_moment_bohr_magnetons": 180.86, "start_made_by": "the ideal lattice", "start_angstrom": {"symbols": ["Co", "Co", "Co", "Co", "Co", "Co", "Co", "Co", "Co", "Co", "Co", "Co", "Co", "Co", "Co", "Co", "Co", "Co", "Co", "Co", "Co", "Co", "Co", "Co", "Co", "Co", "Co", "Co", "Co", "Co", "Co", "Co", "Co", "Co", "Co", "Co", "Co", "Co", "Co", "Co", "Co", "Co", "Co", "Co", "Co", "Co", "Co", "Co", "Co", "Co", "Co", "Co", "Co", "Co", "Co", "Co", "Co", "Co", "Co", "Co", "Co", "Co", "Co", "Co", "Co", "Co", "Co", "Co", "Co", "Co", "Co", "Co", "Co", "Co", "Co", "Co", "Co", "Co", "Co", "Co", "Co", "Co", "Co", "Co", "Co", "Co", "Co", "Co", "Co", "Co", "Co", "Co", "Co", "Co", "Co", "Co"], "cell": [[9.8848, 0.0, 0.0], [-4.9424, 8.560488, 0.0], [0.0, 0.0, 12.0507]], "positions": [[0.0, 0.0, 0.0], [0.0, 1.426748, 2.00845], [0.0, 0.0, 4.0169], [0.0, 1.426748, 6.02535], [0.0, 0.0, 8.0338], [0.0, 1.426748, 10.04225], [-1.2356, 2.140122, 0.0], [-1.2356, 3.56687, 2.00845], [-1.2356, 2.140122, 4.0169], [-1.2356, 3.56687, 6.02535], [-1.2356, 2.140122, 8.0338], [-1.2356, 3.56687, 10.04225], [-2.4712, 4.280244, 0.0], [-2.4712, 5.706992, 2.00845], [-2.4712, 4.280244, 4.0169], [-2.4712, 5.706992, 6.02535], [-2.4712, 4.280244, 8.0338], [-2.4712, 5.706992, 10.04225], [-3.7068, 6.420366, 0.0], [-3.7068, 7.847114, 2.00845], [-3.7068, 6.420366, 4.0169], [-3.7068, 7.847114, 6.02535], [-3.7068, 6.420366, 8.0338], [-3.7068, 7.847114, 10.04225], [2.4712, 0.0, 0.0], [2.4712, 1.426748, 2.00845], [2.4712, 0.0, 4.0169], [2.4712, 1.426748, 6.02535], [2.4712, 0.0, 8.0338], [2.4712, 1.426748, 10.04225], [1.2356, 2.140122, 0.0], [1.2356, 3.56687, 2.00845], [1.2356, 2.140122, 4.0169], [1.2356, 3.56687, 6.02535], [1.2356, 2.140122, 8.0338], [1.2356, 3.56687, 10.04225], [0.0, 4.280244, 0.0], [0.0, 5.706992, 2.00845], [0.0, 4.280244, 4.0169], [0.0, 5.706992, 6.02535], [0.0, 4.280244, 8.0338], [0.0, 5.706992, 10.04225], [-1.2356, 6.420366, 0.0], [-1.2356, 7.847114, 2.00845], [-1.2356, 6.420366, 4.0169], [-1.2356, 7.847114, 6.02535], [-1.2356, 6.420366, 8.0338], [-1.2356, 7.847114, 10.04225], [4.9424, 0.0, 0.0], [4.9424, 1.426748, 2.00845], [4.9424, 0.0, 4.0169], [4.9424, 1.426748, 6.02535], [4.9424, 0.0, 8.0338], [4.9424, 1.426748, 10.04225], [3.7068, 2.140122, 0.0], [3.7068, 3.56687, 2.00845], [3.7068, 2.140122, 4.0169], [3.7068, 3.56687, 6.02535], [3.7068, 2.140122, 8.0338], [3.7068, 3.56687, 10.04225], [2.4712, 4.280244, 0.0], [2.4712, 5.706992, 2.00845], [2.4712, 4.280244, 4.0169], [2.4712, 5.706992, 6.02535], [2.4712, 4.280244, 8.0338], [2.4712, 5.706992, 10.04225], [1.2356, 6.420366, 0.0], [1.2356, 7.847114, 2.00845], [1.2356, 6.420366, 4.0169], [1.2356, 7.847114, 6.02535], [1.2356, 6.420366, 8.0338], [1.2356, 7.847114, 10.04225], [7.4136, 0.0, 0.0], [7.4136, 1.426748, 2.00845], [7.4136, 0.0, 4.0169], [7.4136, 1.426748, 6.02535], [7.4136, 0.0, 8.0338], [7.4136, 1.426748, 10.04225], [6.178, 2.140122, 0.0], [6.178, 3.56687, 2.00845], [6.178, 2.140122, 4.0169], [6.178, 3.56687, 6.02535], [6.178, 2.140122, 8.0338], [6.178, 3.56687, 10.04225], [4.9424, 4.280244, 0.0], [4.9424, 5.706992, 2.00845], [4.9424, 4.280244, 4.0169], [4.9424, 5.706992, 6.02535], [4.9424, 4.280244, 8.0338], [4.9424, 5.706992, 10.04225], [3.7068, 6.420366, 0.0], [3.7068, 7.847114, 2.00845], [3.7068, 6.420366, 4.0169], [3.7068, 7.847114, 6.02535], [3.7068, 6.420366, 8.0338], [3.7068, 7.847114, 10.04225]]}, "relaxed_by_dft_angstrom": {"symbols": ["Co", "Co", "Co", "Co", "Co", "Co", "Co", "Co", "Co", "Co", "Co", "Co", "Co", "Co", "Co", "Co", "Co", "Co", "Co", "Co", "Co", "Co", "Co", "Co", "Co", "Co", "Co", "Co", "Co", "Co", "Co", "Co", "Co", "Co", "Co", "Co", "Co", "Co", "Co", "Co", "Co", "Co", "Co", "Co", "Co", "Co", "Co", "Co", "Co", "Co", "Co", "Co", "Co", "Co", "Co", "Co", "Co", "Co", "Co", "Co", "Co", "Co", "Co", "Co", "Co", "Co", "Co", "Co", "Co", "Co", "Co", "Co", "Co", "Co", "Co", "Co", "Co", "Co", "Co", "Co", "Co", "Co", "Co", "Co", "Co", "Co", "Co", "Co", "Co", "Co", "Co", "Co", "Co", "Co", "Co", "Co"], "cell": [[9.8848, 0.0, 0.0], [-4.9424, 8.560488, 0.0], [0.0, 0.0, 12.0507]], "positions": [[-0.0, 0.0, -0.0], [-0.0, 1.426748, 2.00845], [-0.0, 0.0, 4.0169], [-0.0, 1.426748, 6.02535], [-0.0, 0.0, 8.0338], [-0.0, 1.426748, 10.04225], [-1.2356, 2.140122, -0.0], [-1.2356, 3.56687, 2.00845], [-1.2356, 2.140122, 4.0169], [-1.2356, 3.56687, 6.02535], [-1.2356, 2.140122, 8.0338], [-1.2356, 3.56687, 10.04225], [-2.4712, 4.280244, -0.0], [-2.4712, 5.706992, 2.00845], [-2.4712, 4.280244, 4.0169], [-2.4712, 5.706992, 6.02535], [-2.4712, 4.280244, 8.0338], [-2.4712, 5.706992, 10.04225], [-3.7068, 6.420366, -0.0], [-3.7068, 7.847114, 2.00845], [-3.7068, 6.420366, 4.0169], [-3.7068, 7.847114, 6.02535], [-3.7068, 6.420366, 8.0338], [-3.7068, 7.847114, 10.04225], [2.4712, 0.0, -0.0], [2.4712, 1.426748, 2.00845], [2.4712, 0.0, 4.0169], [2.4712, 1.426748, 6.02535], [2.4712, 0.0, 8.0338], [2.4712, 1.426748, 10.04225], [1.2356, 2.140122, -0.0], [1.2356, 3.56687, 2.00845], [1.2356, 2.140122, 4.0169], [1.2356, 3.56687, 6.02535], [1.2356, 2.140122, 8.0338], [1.2356, 3.56687, 10.04225], [-0.0, 4.280244, -0.0], [-0.0, 5.706992, 2.00845], [-0.0, 4.280244, 4.0169], [-0.0, 5.706992, 6.02535], [-0.0, 4.280244, 8.0338], [-0.0, 5.706992, 10.04225], [-1.2356, 6.420366, -0.0], [-1.2356, 7.847114, 2.00845], [-1.2356, 6.420366, 4.0169], [-1.2356, 7.847114, 6.02535], [-1.2356, 6.420366, 8.0338], [-1.2356, 7.847114, 10.04225], [4.9424, 0.0, -0.0], [4.9424, 1.426748, 2.00845], [4.9424, 0.0, 4.0169], [4.9424, 1.426748, 6.02535], [4.9424, 0.0, 8.0338], [4.9424, 1.426748, 10.04225], [3.7068, 2.140122, -0.0], [3.7068, 3.56687, 2.00845], [3.7068, 2.140122, 4.0169], [3.7068, 3.56687, 6.02535], [3.7068, 2.140122, 8.0338], [3.7068, 3.56687, 10.04225], [2.4712, 4.280244, -0.0], [2.4712, 5.706992, 2.00845], [2.4712, 4.280244, 4.0169], [2.4712, 5.706992, 6.02535], [2.4712, 4.280244, 8.0338], [2.4712, 5.706992, 10.04225], [1.2356, 6.420366, -0.0], [1.2356, 7.847114, 2.00845], [1.2356, 6.420366, 4.0169], [1.2356, 7.847114, 6.02535], [1.2356, 6.420366, 8.0338], [1.2356, 7.847114, 10.04225], [7.4136, 0.0, -0.0], [7.4136, 1.426748, 2.00845], [7.4136, 0.0, 4.0169], [7.4136, 1.426748, 6.02535], [7.4136, 0.0, 8.0338], [7.4136, 1.426748, 10.04225], [6.178, 2.140122, -0.0], [6.178, 3.56687, 2.00845], [6.178, 2.140122, 4.0169], [6.178, 3.56687, 6.02535], [6.178, 2.140122, 8.0338], [6.178, 3.56687, 10.04225], [4.9424, 4.280244, -0.0], [4.9424, 5.706992, 2.00845], [4.9424, 4.280244, 4.0169], [4.9424, 5.706992, 6.02535], [4.9424, 4.280244, 8.0338], [4.9424, 5.706992, 10.04225], [3.7068, 6.420366, -0.0], [3.7068, 7.847114, 2.00845], [3.7068, 6.420366, 4.0169], [3.7068, 7.847114, 6.02535], [3.7068, 6.420366, 8.0338], [3.7068, 7.847114, 10.04225]]}}, {"cell": "grain with one Na", "site": "in place of one Co, 12 neighbours at 2.55 Å and the next at 3.45", "energy_from_the_grain_eV": 0.0, "dft_version": "0.2.0", "k_mesh": [7, 7, 5], "energy_eV": -488979.98395779805, "stress_GPa": [[-1.6355, -0.0, -0.0], [-0.0, -1.6355, -0.0], [-0.0, -0.0, -2.0238]], "total_site_moment_bohr_magnetons": 178.85, "start_made_by": "relaxation in the learned potential PET-OMat", "start_angstrom": {"symbols": ["Na", "Co", "Co", "Co", "Co", "Co", "Co", "Co", "Co", "Co", "Co", "Co", "Co", "Co", "Co", "Co", "Co", "Co", "Co", "Co", "Co", "Co", "Co", "Co", "Co", "Co", "Co", "Co", "Co", "Co", "Co", "Co", "Co", "Co", "Co", "Co", "Co", "Co", "Co", "Co", "Co", "Co", "Co", "Co", "Co", "Co", "Co", "Co", "Co", "Co", "Co", "Co", "Co", "Co", "Co", "Co", "Co", "Co", "Co", "Co", "Co", "Co", "Co", "Co", "Co", "Co", "Co", "Co", "Co", "Co", "Co", "Co", "Co", "Co", "Co", "Co", "Co", "Co", "Co", "Co", "Co", "Co", "Co", "Co", "Co", "Co", "Co", "Co", "Co", "Co", "Co", "Co", "Co", "Co", "Co", "Co"], "cell": [[9.8848, 0.0, 0.0], [-4.9424, 8.560488, 0.0], [0.0, 0.0, 12.0507]], "positions": [[0.000944, 0.003896, 0.004883], [0.000944, 1.471385, 2.10203], [0.000944, 0.003896, 4.037822], [0.000944, 1.434231, 6.030233], [0.000944, 0.003896, 8.022644], [0.000944, 1.471385, 9.958436], [-1.261372, 2.219107, 0.004883], [-1.235054, 3.578632, 2.024221], [-1.243074, 2.149185, 4.035698], [-1.234198, 3.574837, 6.030233], [-1.243074, 2.149185, 8.024768], [-1.235054, 3.578632, 10.036245], [-2.465556, 4.286854, 0.004883], [-2.463643, 5.706611, 2.024221], [-2.472099, 4.283076, 4.027612], [-2.466502, 5.709249, 6.030233], [-2.472099, 4.283076, 8.032854], [-2.463643, 5.706611, 10.036245], [-3.654185, 6.363581, 0.004883], [-3.670573, 7.83064, 2.10203], [-3.70559, 6.414389, 4.035698], [-3.70275, 7.849217, 6.030233], [-3.70559, 6.414389, 8.024768], [-3.670573, 7.83064, 9.958436], [2.550531, -0.010511, 0.004883], [2.454782, 1.42062, 1.990932], [2.480828, 0.008603, 4.035698], [2.475907, 1.432817, 6.030233], [2.480828, 0.008603, 8.024768], [2.454782, 1.42062, 10.069534], [1.263261, 2.219107, 0.004883], [1.236942, 3.578632, 2.024221], [1.244962, 2.149185, 4.035698], [1.236087, 3.574837, 6.030233], [1.244962, 2.149185, 8.024768], [1.236942, 3.578632, 10.036245], [0.000944, 4.295219, 0.004883], [0.000944, 5.710888, 2.019971], [0.000944, 4.285172, 4.026179], [0.000944, 5.710888, 6.030233], [0.000944, 4.285172, 8.034287], [0.000944, 5.710888, 10.040495], [-1.225062, 6.418723, 0.004883], [-1.227646, 7.847422, 2.024221], [-1.233762, 6.423746, 4.026179], [-1.231359, 7.848579, 6.030233], [-1.233762, 6.423746, 8.034287], [-1.227646, 7.847422, 10.036245], [4.943344, -0.00153, 0.004883], [4.943344, 1.429268, 2.015475], [4.943344, 0.006024, 4.027612], [4.943344, 1.433396, 6.030233], [4.943344, 0.006024, 8.032854], [4.943344, 1.429268, 10.044991], [3.71382, 2.147526, 0.004883], [3.706552, 3.571455, 2.015475], [3.707236, 2.143725, 4.014649], [3.710127, 3.569391, 6.030233], [3.707236, 2.143725, 8.045817], [3.706552, 3.571455, 10.044991], [2.467444, 4.286854, 0.004883], [2.465531, 5.706611, 2.024221], [2.473987, 4.283076, 4.027612], [2.46839, 5.709249, 6.030233], [2.473987, 4.283076, 8.032854], [2.465531, 5.706611, 10.036245], [1.22695, 6.418723, 0.004883], [1.229534, 7.847422, 2.024221], [1.235651, 6.423746, 4.026179], [1.233247, 7.848579, 6.030233], [1.235651, 6.423746, 8.034287], [1.229534, 7.847422, 10.036245], [7.336157, -0.010511, 0.004883], [7.431906, 1.42062, 1.990932], [7.40586, 0.008603, 4.035698], [7.410781, 1.432817, 6.030233], [7.40586, 0.008603, 8.024768], [7.431906, 1.42062, 10.069534], [6.172869, 2.147526, 0.004883], [6.180136, 3.571455, 2.015475], [6.179452, 2.143725, 4.014649], [6.176561, 3.569391, 6.030233], [6.179452, 2.143725, 8.045817], [6.180136, 3.571455, 10.044991], [4.943344, 4.277125, 0.004883], [4.943344, 5.730936, 1.990932], [4.943344, 4.284727, 4.014649], [4.943344, 5.706543, 6.030233], [4.943344, 4.284727, 8.045817], [4.943344, 5.730936, 10.069534], [3.656073, 6.363581, 0.004883], [3.672461, 7.83064, 2.10203], [3.707478, 6.414389, 4.035698], [3.704638, 7.849217, 6.030233], [3.707478, 6.414389, 8.024768], [3.672461, 7.83064, 9.958436]]}, "relaxed_by_dft_angstrom": {"symbols": ["Na", "Co", "Co", "Co", "Co", "Co", "Co", "Co", "Co", "Co", "Co", "Co", "Co", "Co", "Co", "Co", "Co", "Co", "Co", "Co", "Co", "Co", "Co", "Co", "Co", "Co", "Co", "Co", "Co", "Co", "Co", "Co", "Co", "Co", "Co", "Co", "Co", "Co", "Co", "Co", "Co", "Co", "Co", "Co", "Co", "Co", "Co", "Co", "Co", "Co", "Co", "Co", "Co", "Co", "Co", "Co", "Co", "Co", "Co", "Co", "Co", "Co", "Co", "Co", "Co", "Co", "Co", "Co", "Co", "Co", "Co", "Co", "Co", "Co", "Co", "Co", "Co", "Co", "Co", "Co", "Co", "Co", "Co", "Co", "Co", "Co", "Co", "Co", "Co", "Co", "Co", "Co", "Co", "Co", "Co", "Co"], "cell": [[9.8848, 0.0, 0.0], [-4.9424, 8.560488, 0.0], [0.0, 0.0, 12.0507]], "positions": [[0.000944, 0.003896, 0.004883], [0.000944, 1.465507, 2.098792], [0.000944, 0.003896, 4.071746], [0.000944, 1.443104, 6.030233], [0.000944, 0.003896, 7.98872], [0.000944, 1.465507, 9.961674], [-1.249943, 2.227046, 0.004883], [-1.236453, 3.584519, 2.022284], [-1.245871, 2.145988, 4.021282], [-1.235841, 3.574408, 6.030233], [-1.245871, 2.145988, 8.039184], [-1.236453, 3.584519, 10.038182], [-2.474034, 4.281959, 0.004883], [-2.459245, 5.702456, 2.022284], [-2.470358, 4.284081, 4.028332], [-2.467695, 5.708041, 6.030233], [-2.470358, 4.284081, 8.032134], [-2.459245, 5.702456, 10.038182], [-3.641595, 6.36951, 0.004883], [-3.675664, 7.833579, 2.098792], [-3.709757, 6.413565, 4.021282], [-3.695066, 7.84478, 6.030233], [-3.709757, 6.413565, 8.039184], [-3.675664, 7.833579, 9.961674], [2.551691, -0.024379, 0.004883], [2.453174, 1.419692, 1.982333], [2.479457, 0.012624, 4.021282], [2.474578, 1.43205, 6.030233], [2.479457, 0.012624, 8.039184], [2.453174, 1.419692, 10.078133], [1.251831, 2.227046, 0.004883], [1.238341, 3.584519, 2.022284], [1.247759, 2.145988, 4.021282], [1.237729, 3.574408, 6.030233], [1.247759, 2.145988, 8.039184], [1.238341, 3.584519, 10.038182], [0.000944, 4.308063, 0.004883], [0.000944, 5.710888, 2.034563], [0.000944, 4.282319, 4.035775], [0.000944, 5.710888, 6.030233], [0.000944, 4.282319, 8.024691], [0.000944, 5.710888, 10.025903], [-1.213938, 6.412301, 0.004883], [-1.221848, 7.84569, 2.022284], [-1.236233, 6.425173, 4.035775], [-1.23091, 7.850216, 6.030233], [-1.236233, 6.425173, 8.024691], [-1.221848, 7.84569, 10.038182], [4.943344, 0.008259, 0.004883], [4.943344, 1.431788, 2.014716], [4.943344, 0.004015, 4.028332], [4.943344, 1.433569, 6.030233], [4.943344, 0.004015, 8.032134], [4.943344, 1.431788, 10.04575], [3.722572, 2.152579, 0.004883], [3.708735, 3.570194, 2.014716], [3.708878, 2.144673, 4.019014], [3.710277, 3.569304, 6.030233], [3.708878, 2.144673, 8.041452], [3.708735, 3.570194, 10.04575], [2.475922, 4.281959, 0.004883], [2.461133, 5.702456, 2.022284], [2.472246, 4.284081, 4.028332], [2.469583, 5.708041, 6.030233], [2.472246, 4.284081, 8.032134], [2.461133, 5.702456, 10.038182], [1.215827, 6.412301, 0.004883], [1.223736, 7.84569, 2.022284], [1.238121, 6.425173, 4.035775], [1.232798, 7.850216, 6.030233], [1.238121, 6.425173, 8.024691], [1.223736, 7.84569, 10.038182], [7.334997, -0.024379, 0.004883], [7.433514, 1.419692, 1.982333], [7.407231, 0.012624, 4.021282], [7.41211, 1.43205, 6.030233], [7.407231, 0.012624, 8.039184], [7.433514, 1.419692, 10.078133], [6.164117, 2.152579, 0.004883], [6.177954, 3.570194, 2.014716], [6.17781, 2.144673, 4.019014], [6.176411, 3.569304, 6.030233], [6.17781, 2.144673, 8.041452], [6.177954, 3.570194, 10.04575], [4.943344, 4.267019, 0.004883], [4.943344, 5.732793, 1.982333], [4.943344, 4.28283, 4.019014], [4.943344, 5.708078, 6.030233], [4.943344, 4.28283, 8.041452], [4.943344, 5.732793, 10.078133], [3.643484, 6.36951, 0.004883], [3.677552, 7.833579, 2.098792], [3.711646, 6.413565, 4.021282], [3.696954, 7.84478, 6.030233], [3.711646, 6.413565, 8.039184], [3.677552, 7.833579, 9.961674]]}}, {"cell": "clean (11-22) twin boundary", "dft_version": "0.2.0", "k_mesh": [5, 5, 2], "energy_eV": -410519.5424346271, "stress_GPa": [[1.3604, -0.0, -0.0], [-0.0, 0.4799, -0.1752], [-0.0, -0.1752, 0.0908]], "total_site_moment_bohr_magnetons": 152.52, "start_made_by": "relaxation in the learned potential PET-OMat", "start_angstrom": {"symbols": ["Co", "Co", "Co", "Co", "Co", "Co", "Co", "Co", "Co", "Co", "Co", "Co", "Co", "Co", "Co", "Co", "Co", "Co", "Co", "Co", "Co", "Co", "Co", "Co", "Co", "Co", "Co", "Co", "Co", "Co", "Co", "Co", "Co", "Co", "Co", "Co", "Co", "Co", "Co", "Co", "Co", "Co", "Co", "Co", "Co", "Co", "Co", "Co", "Co", "Co", "Co", "Co", "Co", "Co", "Co", "Co", "Co", "Co", "Co", "Co", "Co", "Co", "Co", "Co", "Co", "Co", "Co", "Co", "Co", "Co", "Co", "Co", "Co", "Co", "Co", "Co", "Co", "Co", "Co", "Co"], "cell": [[4.280244, 4.716176, -0.0], [-4.280244, 4.716176, -0.0], [0.0, 0.786029, 21.322806]], "positions": [[0.723944, 2.575243, 16.57412], [1.429356, 4.933331, 16.57412], [-1.423323, 6.639956, 17.659697], [-0.703622, 8.998044, 17.659697], [-3.556902, 5.983425, 18.693677], [1.429957, 3.625337, 18.693677], [2.86173, 5.321001, 19.757704], [-0.70843, 7.679089, 19.757704], [0.722395, 4.665199, 20.803039], [-2.849339, 7.023287, 20.803039], [2.862517, 3.218918, 0.538792], [-0.709217, 5.577006, 0.538792], [0.721608, 2.563116, 1.584127], [-2.848552, 4.921204, 1.584127], [-1.41678, 6.616868, 2.648154], [3.570079, 4.25878, 2.648154], [0.716799, 1.244161, 3.682134], [1.4365, 3.602249, 3.682134], [-1.416178, 5.308874, 4.767712], [-0.710766, 7.666962, 4.767712], [3.580911, 5.60091, 15.579038], [-1.427612, 7.958998, 15.579038], [0.703545, 3.863299, 14.423604], [-2.830489, 6.221387, 14.423604], [-1.425213, 7.945922, 13.262714], [-0.701731, 5.587834, 13.262714], [0.724181, 2.568097, 12.275909], [1.429119, 4.926185, 12.275909], [-1.421159, 6.626844, 11.177672], [-0.705785, 8.984932, 11.177672], [0.718963, 1.257273, 10.164159], [1.434337, 3.615361, 10.164159], [-1.415941, 5.31602, 9.065922], [-0.711003, 7.674108, 9.065922], [0.714909, 4.65437, 8.079118], [1.438391, 2.296283, 8.079118], [2.843667, 4.020818, 6.918227], [-0.690367, 6.378906, 6.918227], [1.440789, 2.283207, 5.762793], [-3.567734, 4.641295, 5.762793], [0.723944, 7.291419, 16.57412], [-2.850888, 4.933331, 16.57412], [2.856921, 6.639956, 17.659697], [-0.703622, 4.281868, 17.659697], [0.723342, 5.983425, 18.693677], [1.429957, 8.341513, 18.693677], [-1.418514, 5.321001, 19.757704], [-0.70843, 2.962913, 19.757704], [0.722395, 9.381375, 20.803039], [1.430905, 7.023287, 20.803039], [-1.417727, 3.218918, 0.538792], [-0.709217, 0.86083, 0.538792], [0.721608, 7.279292, 1.584127], [1.431692, 4.921204, 1.584127], [-1.41678, 1.900692, 2.648154], [-0.710165, 4.25878, 2.648154], [0.716799, 5.960337, 3.682134], [-2.843743, 3.602249, 3.682134], [2.864065, 5.308874, 4.767712], [-0.710766, 2.950786, 4.767712], [-0.699333, 5.60091, 15.579038], [-1.427612, 3.242822, 15.579038], [0.703545, 8.579475, 14.423604], [1.449755, 6.221387, 14.423604], [-1.425213, 3.229747, 13.262714], [3.578513, 5.587834, 13.262714], [0.724181, 7.284273, 12.275909], [-2.851125, 4.926185, 12.275909], [2.859085, 6.626844, 11.177672], [-0.705785, 4.268756, 11.177672], [0.718963, 5.973449, 10.164159], [-2.845907, 3.615361, 10.164159], [2.864303, 5.31602, 9.065922], [-0.711003, 2.957932, 9.065922], [-3.565335, 4.65437, 8.079118], [1.438391, 7.012458, 8.079118], [-1.436577, 4.020818, 6.918227], [-0.690367, 1.66273, 6.918227], [1.440789, 6.999383, 5.762793], [0.71251, 4.641295, 5.762793]]}, "relaxed_by_dft_angstrom": {"symbols": ["Co", "Co", "Co", "Co", "Co", "Co", "Co", "Co", "Co", "Co", "Co", "Co", "Co", "Co", "Co", "Co", "Co", "Co", "Co", "Co", "Co", "Co", "Co", "Co", "Co", "Co", "Co", "Co", "Co", "Co", "Co", "Co", "Co", "Co", "Co", "Co", "Co", "Co", "Co", "Co", "Co", "Co", "Co", "Co", "Co", "Co", "Co", "Co", "Co", "Co", "Co", "Co", "Co", "Co", "Co", "Co", "Co", "Co", "Co", "Co", "Co", "Co", "Co", "Co", "Co", "Co", "Co", "Co", "Co", "Co", "Co", "Co", "Co", "Co", "Co", "Co", "Co", "Co", "Co", "Co"], "cell": [[4.280244, 4.716176, 0.0], [-4.280244, 4.716176, 0.0], [0.0, 0.786029, 21.322806]], "positions": [[0.732962, 2.529974, 16.562484], [1.420337, 4.888062, 16.562484], [-1.426936, 6.599823, 17.658093], [-0.700009, 8.957911, 17.658093], [-3.56011, 5.962594, 18.68955], [1.433165, 3.604506, 18.68955], [2.861705, 5.31477, 19.758347], [-0.708406, 7.672858, 19.758347], [0.724321, 4.660887, 20.80102], [-2.851266, 7.018975, 20.80102], [2.864443, 3.22323, 0.540811], [-0.711144, 5.581318, 0.540811], [0.721583, 2.569347, 1.583484], [-2.848528, 4.927435, 1.583484], [-1.419988, 6.637699, 2.652281], [3.573287, 4.279611, 2.652281], [0.713186, 1.284294, 3.683738], [1.440113, 3.642382, 3.683738], [-1.40716, 5.354143, 4.779347], [-0.719785, 7.712231, 4.779347], [3.563577, 5.572901, 15.574572], [-1.410278, 7.930989, 15.574572], [0.697778, 3.814383, 14.421093], [-2.824722, 6.172471, 14.421093], [-1.410593, 7.943969, 13.262418], [-0.716351, 5.585881, 13.262418], [0.733114, 2.537089, 12.284213], [1.420186, 4.895177, 12.284213], [-1.429402, 6.611504, 11.176826], [-0.697543, 8.969592, 11.176826], [0.71072, 1.272613, 10.165005], [1.442579, 3.630701, 10.165005], [-1.407008, 5.347028, 9.057618], [-0.719936, 7.705116, 9.057618], [0.729529, 4.656324, 8.079413], [1.423771, 2.298236, 8.079413], [2.8379, 4.069734, 6.920738], [-0.6846, 6.427822, 6.920738], [1.423455, 2.311216, 5.76726], [-3.5504, 4.669304, 5.76726], [0.732962, 7.24615, 16.562484], [-2.859907, 4.888062, 16.562484], [2.853308, 6.599823, 17.658093], [-0.700009, 4.241735, 17.658093], [0.720134, 5.962594, 18.68955], [1.433165, 8.320682, 18.68955], [-1.418539, 5.31477, 19.758347], [-0.708406, 2.956682, 19.758347], [0.724321, 9.377063, 20.80102], [1.428978, 7.018975, 20.80102], [-1.415801, 3.22323, 0.540811], [-0.711144, 0.865142, 0.540811], [0.721583, 7.285523, 1.583484], [1.431716, 4.927435, 1.583484], [-1.419988, 1.921523, 2.652281], [-0.706957, 4.279611, 2.652281], [0.713186, 6.00047, 3.683738], [-2.840131, 3.642382, 3.683738], [2.873084, 5.354143, 4.779347], [-0.719785, 2.996055, 4.779347], [-0.716667, 5.572901, 15.574572], [-1.410278, 3.214813, 15.574572], [0.697778, 8.530559, 14.421093], [1.455522, 6.172471, 14.421093], [-1.410593, 3.227793, 13.262418], [3.563893, 5.585881, 13.262418], [0.733114, 7.253265, 12.284213], [-2.860058, 4.895177, 12.284213], [2.850842, 6.611504, 11.176826], [-0.697543, 4.253416, 11.176826], [0.71072, 5.988789, 10.165005], [-2.837665, 3.630701, 10.165005], [2.873236, 5.347028, 9.057618], [-0.719936, 2.98894, 9.057618], [-3.550715, 4.656324, 8.079413], [1.423771, 7.014412, 8.079413], [-1.442344, 4.069734, 6.920738], [-0.6846, 1.711646, 6.920738], [1.423455, 7.027392, 5.76726], [0.729844, 4.669304, 5.76726]]}}, {"cell": "(11-22) twin boundary with one Na", "site": "in place of one Co, 0.3 Å from site 1, with like sites only 2.31 Å apart, 12 neighbours at 2.45–2.97 Å and the next at 3.30", "energy_from_the_grain_eV": -0.723, "dft_version": "0.2.0", "k_mesh": [5, 5, 2], "energy_eV": -406873.94401540846, "stress_GPa": [[-0.9832, -0.0979, 0.079], [-0.0979, -1.8337, 0.117], [0.079, 0.117, -2.9309]], "total_site_moment_bohr_magnetons": 150.86, "start_made_by": "relaxation in the learned potential PET-OMat", "start_angstrom": {"symbols": ["Co", "Co", "Co", "Co", "Co", "Co", "Co", "Co", "Co", "Co", "Co", "Co", "Co", "Co", "Co", "Co", "Co", "Co", "Co", "Co", "Co", "Co", "Co", "Co", "Co", "Co", "Co", "Co", "Co", "Co", "Co", "Co", "Co", "Co", "Co", "Co", "Co", "Co", "Co", "Co", "Co", "Co", "Co", "Co", "Co", "Co", "Co", "Co", "Co", "Co", "Co", "Co", "Co", "Co", "Co", "Co", "Co", "Co", "Co", "Co", "Co", "Co", "Co", "Co", "Co", "Co", "Co", "Co", "Co", "Co", "Co", "Co", "Co", "Co", "Co", "Co", "Co", "Co", "Co", "Na"], "cell": [[4.280244, 4.716176, 0.0], [-4.280244, 4.716176, 0.0], [0.0, 0.786029, 21.322806]], "positions": [[0.739867, 2.511825, 16.567541], [1.429874, 4.871301, 16.566995], [-1.417664, 6.573232, 17.660847], [-0.690123, 8.931928, 17.658832], [-3.550936, 5.934389, 18.683909], [1.444815, 3.576977, 18.68241], [2.872083, 5.282751, 19.747365], [-0.695223, 7.641564, 19.748252], [0.736579, 4.627229, 20.78232], [-2.837017, 6.983906, 20.781878], [2.876052, 3.184335, 0.518989], [-0.697768, 5.539842, 0.519601], [0.733691, 2.527293, 1.549047], [-2.832036, 4.882674, 1.554702], [-1.403232, 6.594175, 2.619421], [3.579418, 4.233764, 2.621867], [0.722606, 1.238123, 3.639242], [1.456541, 3.557253, 3.618225], [-1.439433, 5.289459, 4.724321], [-0.751727, 7.651911, 4.779242], [3.565504, 5.548838, 15.586208], [-1.399658, 7.904858, 15.5865], [0.701335, 3.834672, 14.441571], [-2.818681, 6.191115, 14.438004], [-1.414162, 8.011789, 13.285109], [-0.70812, 5.651216, 13.282199], [0.72999, 2.594467, 12.319318], [1.421694, 4.955416, 12.317876], [-1.433934, 6.673926, 11.21992], [-0.695725, 9.041648, 11.209375], [0.702047, 1.34847, 10.189464], [1.444714, 3.68345, 10.226585], [-1.429533, 5.429414, 9.103876], [-0.718827, 7.770244, 9.115743], [0.70875, 4.739574, 8.27286], [1.403166, 2.414675, 8.083223], [2.978618, 4.064686, 7.008167], [-0.719036, 6.475881, 6.98789], [1.44551, 2.131781, 5.76894], [-3.59072, 4.624666, 5.731999], [0.739761, 7.228922, 16.568], [-2.850119, 4.870889, 16.56678], [2.862577, 6.573655, 17.660787], [-0.690158, 4.215687, 17.658498], [0.729375, 5.93522, 18.683729], [1.445195, 8.29332, 18.682865], [-1.407555, 5.282759, 19.74773], [-0.695402, 2.925667, 19.748127], [0.73589, 9.343834, 20.781111], [1.443448, 6.985294, 20.783885], [-1.401455, 3.188095, 0.519083], [-0.69658, 0.822736, 0.517386], [0.732, 7.243158, 1.551844], [1.443393, 4.885442, 1.555889], [-1.41395, 1.886524, 2.60216], [-0.685127, 4.243453, 2.640532], [0.728846, 5.993492, 3.62735], [-2.846865, 3.601889, 3.643489], [2.92466, 5.337275, 4.706068], [-0.738655, 2.898139, 4.709845], [-0.714403, 5.548937, 15.585374], [-1.399437, 3.188785, 15.585275], [0.701398, 8.553637, 14.439105], [1.458708, 6.195346, 14.439832], [-1.41503, 3.298933, 13.281873], [3.569684, 5.654433, 13.285421], [0.732942, 7.321213, 12.315184], [-2.859534, 4.955755, 12.302344], [2.848408, 6.681741, 11.206927], [-0.698425, 4.312286, 11.200762], [0.71202, 6.067459, 10.224011], [-2.844271, 3.701087, 10.183338], [2.865935, 5.415385, 9.082089], [-0.747819, 3.042699, 9.067615], [-3.54716, 4.763229, 8.100057], [1.38638, 7.066577, 8.084908], [-1.547268, 4.138304, 6.982319], [-0.713559, 1.757438, 6.906104], [1.430623, 7.098945, 5.758646], [0.795261, 4.589912, 5.878848]]}, "relaxed_by_dft_angstrom": {"symbols": ["Co", "Co", "Co", "Co", "Co", "Co", "Co", "Co", "Co", "Co", "Co", "Co", "Co", "Co", "Co", "Co", "Co", "Co", "Co", "Co", "Co", "Co", "Co", "Co", "Co", "Co", "Co", "Co", "Co", "Co", "Co", "Co", "Co", "Co", "Co", "Co", "Co", "Co", "Co", "Co", "Co", "Co", "Co", "Co", "Co", "Co", "Co", "Co", "Co", "Co", "Co", "Co", "Co", "Co", "Co", "Co", "Co", "Co", "Co", "Co", "Co", "Co", "Co", "Co", "Co", "Co", "Co", "Co", "Co", "Co", "Co", "Co", "Co", "Co", "Co", "Co", "Co", "Co", "Co", "Na"], "cell": [[4.280244, 4.716176, 0.0], [-4.280244, 4.716176, 0.0], [0.0, 0.786029, 21.322806]], "positions": [[0.745091, 2.450074, 16.57455], [1.440373, 4.807631, 16.568366], [-1.415103, 6.516285, 17.662589], [-0.681624, 8.863376, 17.657311], [-3.551781, 5.892056, 18.689115], [1.455001, 3.521527, 18.682734], [2.870961, 5.245295, 19.746499], [-0.686042, 7.5854, 19.741903], [0.732903, 4.598361, 20.782918], [-2.82789, 6.933101, 20.771944], [2.872076, 3.165859, 0.51262], [-0.689892, 5.49491, 0.499988], [0.737653, 2.533116, 1.550244], [-2.828074, 4.862051, 1.541527], [-1.396103, 6.593194, 2.613767], [3.572219, 4.211079, 2.615648], [0.740946, 1.225549, 3.602727], [1.434423, 3.544417, 3.624775], [-1.40655, 5.23439, 4.708501], [-0.77215, 7.606214, 4.742229], [3.567689, 5.439416, 15.59763], [-1.383862, 7.799234, 15.594194], [0.722996, 3.824722, 14.464721], [-2.817214, 6.180235, 14.446521], [-1.395188, 8.147128, 13.312362], [-0.706443, 5.768854, 13.296733], [0.732638, 2.679323, 12.325202], [1.409226, 5.030566, 12.328752], [-1.424651, 6.769065, 11.259193], [-0.703014, 9.137579, 11.233528], [0.660084, 1.442732, 10.190201], [1.461125, 3.729609, 10.256872], [-1.476874, 5.526364, 9.179249], [-0.711388, 7.831214, 9.155637], [0.588832, 4.843207, 8.402943], [1.403829, 2.565754, 8.102536], [3.167459, 3.973963, 6.979609], [-0.859586, 6.365576, 6.988496], [1.408938, 2.096731, 5.769655], [-3.55414, 4.617464, 5.680612], [0.742153, 7.172894, 16.574571], [-2.837898, 4.804509, 16.57383], [2.862177, 6.517773, 17.661997], [-0.680664, 4.143463, 17.650848], [0.727304, 5.889237, 18.689482], [1.454335, 8.234885, 18.684085], [-1.41013, 5.240961, 19.742881], [-0.684151, 2.870675, 19.739925], [0.731963, 9.31247, 20.777697], [1.454176, 6.931671, 20.769772], [-1.411372, 3.1586, 0.511048], [-0.686503, 0.781377, 0.506203], [0.721176, 7.236304, 1.541186], [1.453502, 4.871268, 1.544512], [-1.402112, 1.888175, 2.60321], [-0.686387, 4.218344, 2.603138], [0.751136, 5.952003, 3.642318], [-2.858005, 3.563205, 3.59533], [2.944779, 5.329004, 4.697996], [-0.72874, 2.905143, 4.703338], [-0.717116, 5.439541, 15.588639], [-1.384424, 3.075014, 15.58493], [0.72353, 8.562263, 14.453865], [1.442628, 6.198864, 14.453532], [-1.395504, 3.454118, 13.29862], [3.551616, 5.797458, 13.31721], [0.751905, 7.428308, 12.322743], [-2.868049, 5.057511, 12.280019], [2.855242, 6.769848, 11.205128], [-0.704142, 4.385429, 11.169905], [0.737866, 6.173106, 10.264398], [-2.863594, 3.790025, 10.1658], [2.846523, 5.421124, 9.034745], [-0.805827, 3.035469, 9.028326], [-3.476956, 4.962904, 8.031187], [1.285691, 7.125365, 8.04803], [-1.518322, 4.077564, 6.965697], [-0.799431, 1.720486, 6.887071], [1.394516, 7.100448, 5.708889], [0.873249, 4.582844, 5.988319]]}}, {"cell": "(11-22) twin boundary with one Na", "site": "in place of one Co, 0.1 Å from site 3, with like sites only 2.48 Å apart, 12 neighbours at 2.56–2.69 Å and the next at 3.29", "energy_from_the_grain_eV": -0.595, "dft_version": "0.2.0", "k_mesh": [5, 5, 2], "energy_eV": -406873.85371345637, "stress_GPa": [[-1.1132, -0.3081, -0.0036], [-0.3081, -1.2015, 0.0283], [-0.0036, 0.0283, -2.1742]], "total_site_moment_bohr_magnetons": 150.3, "start_made_by": "relaxation in the learned potential PET-OMat", "start_angstrom": {"symbols": ["Co", "Co", "Co", "Co", "Co", "Co", "Co", "Co", "Co", "Co", "Co", "Co", "Co", "Co", "Co", "Co", "Co", "Co", "Co", "Co", "Co", "Co", "Co", "Co", "Co", "Co", "Co", "Co", "Co", "Co", "Co", "Co", "Co", "Co", "Co", "Co", "Co", "Co", "Co", "Co", "Co", "Co", "Co", "Co", "Co", "Co", "Co", "Co", "Co", "Co", "Co", "Co", "Co", "Co", "Co", "Co", "Co", "Co", "Co", "Co", "Co", "Co", "Co", "Na", "Co", "Co", "Co", "Co", "Co", "Co", "Co", "Co", "Co", "Co", "Co", "Co", "Co", "Co", "Co", "Co"], "cell": [[4.280244, 4.716176, 0.0], [-4.280244, 4.716176, 0.0], [0.0, 0.786029, 21.322806]], "positions": [[0.759224, 2.53528, 16.606412], [1.420502, 4.850414, 16.670992], [-1.422665, 6.604656, 17.69407], [-0.698977, 8.961553, 17.701388], [-3.563274, 5.966568, 18.72273], [1.435888, 3.602371, 18.736059], [2.859228, 5.323615, 19.784783], [-0.708068, 7.67706, 19.789406], [0.719593, 4.661009, 20.828144], [-2.852836, 7.017745, 20.830378], [2.859858, 3.225519, 0.55918], [-0.712067, 5.583286, 0.561552], [0.716882, 2.570797, 1.599304], [-2.849299, 4.92876, 1.598093], [-1.42458, 6.639215, 2.662337], [3.571661, 4.281371, 2.661237], [0.708377, 1.284466, 3.688544], [1.43941, 3.643654, 3.68779], [-1.411008, 5.355471, 4.779666], [-0.721141, 7.714462, 4.778876], [3.687565, 5.557389, 15.628649], [-1.394684, 7.962817, 15.583038], [0.617142, 3.637162, 14.426823], [-2.767049, 6.151491, 14.425135], [-1.395444, 7.985917, 13.265768], [-0.747367, 5.582635, 13.226463], [0.760134, 2.550139, 12.25038], [1.420833, 4.864236, 12.185511], [-1.42518, 6.625282, 11.151418], [-0.695398, 8.980697, 11.143891], [0.707124, 1.284521, 10.143353], [1.445405, 3.635808, 10.128087], [-1.408651, 5.361362, 9.038408], [-0.720053, 7.717617, 9.036773], [0.725423, 4.663502, 8.06268], [1.421184, 2.303937, 8.05959], [2.83308, 4.0757, 6.912659], [-0.68575, 6.433053, 6.909393], [1.422305, 2.311104, 5.759361], [-3.55369, 4.667891, 5.762765], [0.710157, 7.285063, 16.650339], [-2.837637, 4.887207, 16.609867], [2.849594, 6.594761, 17.654056], [-0.692268, 4.23683, 17.708603], [0.720303, 5.969404, 18.733353], [1.43861, 8.323228, 18.733278], [-1.420747, 5.32136, 19.788257], [-0.711907, 2.954011, 19.78285], [0.720079, 9.379925, 20.826257], [1.428113, 7.020767, 20.831156], [-1.41943, 3.224349, 0.55898], [-0.71227, 0.866771, 0.56059], [0.716631, 7.287997, 1.598941], [1.43074, 4.928642, 1.598545], [-1.424782, 1.922981, 2.662166], [-0.708618, 4.280958, 2.661575], [0.708126, 6.000759, 3.687311], [-2.841278, 3.644023, 3.687675], [2.87029, 5.354814, 4.779633], [-0.721045, 2.998612, 4.778825], [-0.750695, 5.558478, 15.620047], [-1.391144, 3.260026, 15.622879], [0.733425, 8.570154, 14.425107], [1.518804, 6.059891, 14.426821], [-1.391881, 3.284615, 13.225834], [3.688115, 5.580862, 13.217558], [0.710479, 7.299477, 12.207413], [-2.836631, 4.9016, 12.246159], [2.846439, 6.615493, 11.193077], [-0.689376, 4.256664, 11.136703], [0.711585, 6.003416, 10.131249], [-2.831774, 3.640702, 10.130488], [2.870366, 5.364373, 9.042196], [-0.723428, 2.994051, 9.043043], [-3.554709, 4.668815, 8.065332], [1.420279, 7.024604, 8.057035], [-1.446245, 4.074665, 6.912655], [-0.686205, 1.71647, 6.910404], [1.423332, 7.026303, 5.756805], [0.725993, 4.66964, 5.760858]]}, "relaxed_by_dft_angstrom": {"symbols": ["Co", "Co", "Co", "Co", "Co", "Co", "Co", "Co", "Co", "Co", "Co", "Co", "Co", "Co", "Co", "Co", "Co", "Co", "Co", "Co", "Co", "Co", "Co", "Co", "Co", "Co", "Co", "Co", "Co", "Co", "Co", "Co", "Co", "Co", "Co", "Co", "Co", "Co", "Co", "Co", "Co", "Co", "Co", "Co", "Co", "Co", "Co", "Co", "Co", "Co", "Co", "Co", "Co", "Co", "Co", "Co", "Co", "Co", "Co", "Co", "Co", "Co", "Co", "Na", "Co", "Co", "Co", "Co", "Co", "Co", "Co", "Co", "Co", "Co", "Co", "Co", "Co", "Co", "Co", "Co"], "cell": [[4.280244, 4.716176, 0.0], [-4.280244, 4.716176, 0.0], [0.0, 0.786029, 21.322806]], "positions": [[0.758769, 2.536524, 16.625662], [1.433744, 4.841392, 16.707682], [-1.417311, 6.598473, 17.703964], [-0.692254, 8.945119, 17.723953], [-3.568746, 5.955294, 18.72153], [1.440561, 3.580915, 18.755294], [2.854429, 5.322811, 19.787646], [-0.708767, 7.66409, 19.801575], [0.713458, 4.660172, 20.83367], [-2.855422, 7.009591, 20.840215], [2.849998, 3.225353, 0.562501], [-0.714587, 5.583731, 0.57054], [0.707593, 2.573089, 1.601381], [-2.852505, 4.928774, 1.601245], [-1.436294, 6.640908, 2.6635], [3.56922, 4.279719, 2.66072], [0.696359, 1.293848, 3.689267], [1.435178, 3.653776, 3.689092], [-1.420877, 5.36579, 4.779105], [-0.726286, 7.726039, 4.779865], [3.731618, 5.537133, 15.618006], [-1.392482, 7.97142, 15.590831], [0.650125, 3.609079, 14.431843], [-2.711478, 6.133797, 14.429709], [-1.398843, 8.022004, 13.258846], [-0.713551, 5.576154, 13.213004], [0.761509, 2.567844, 12.233776], [1.428895, 4.873806, 12.147947], [-1.421969, 6.629603, 11.136506], [-0.692071, 8.974442, 11.121614], [0.698962, 1.283776, 10.14708], [1.448123, 3.626181, 10.106894], [-1.412977, 5.361124, 9.024648], [-0.729056, 7.71297, 9.019312], [0.719405, 4.659406, 8.057507], [1.413848, 2.286256, 8.050005], [2.820328, 4.088148, 6.907612], [-0.688416, 6.444978, 6.900131], [1.417829, 2.324844, 5.749884], [-3.562737, 4.681027, 5.763439], [0.698796, 7.290079, 16.66473], [-2.829344, 4.890449, 16.631726], [2.846954, 6.589451, 17.645164], [-0.698462, 4.222288, 17.730071], [0.716636, 5.954476, 18.742081], [1.442325, 8.299937, 18.737897], [-1.425812, 5.316889, 19.79753], [-0.709685, 2.942295, 19.795377], [0.710537, 9.378732, 20.829183], [1.425973, 7.016002, 20.840417], [-1.427414, 3.224386, 0.561337], [-0.715269, 0.863084, 0.568456], [0.707619, 7.293635, 1.600753], [1.426851, 4.929775, 1.600538], [-1.437054, 1.92512, 2.662207], [-0.71148, 4.278818, 2.661491], [0.696515, 6.011222, 3.687057], [-2.845456, 3.655273, 3.691111], [2.862076, 5.363971, 4.778234], [-0.72723, 3.009003, 4.780932], [-0.712694, 5.522734, 15.628304], [-1.399828, 3.263319, 15.620939], [0.76994, 8.567541, 14.42745], [1.529761, 6.06763, 14.426497], [-1.396387, 3.310338, 13.232805], [3.736574, 5.581444, 13.234123], [0.697046, 7.324012, 12.195449], [-2.829318, 4.91851, 12.224808], [2.840131, 6.618809, 11.206036], [-0.696213, 4.249287, 11.113769], [0.70525, 6.000793, 10.121638], [-2.829096, 3.628398, 10.124655], [2.862857, 5.370744, 9.039059], [-0.723441, 2.988851, 9.02518], [-3.569046, 4.663842, 8.070015], [1.413951, 7.020139, 8.049417], [-1.458262, 4.087483, 6.908342], [-0.692819, 1.724836, 6.902773], [1.419177, 7.036517, 5.747718], [0.715049, 4.68278, 5.752735]]}}, {"cell": "(11-22) twin boundary with one Na", "site": "in place of one Co, 0.3 Å from site 2, with like sites only 2.46 Å apart, 12 neighbours at 2.48–2.72 Å and the next at 3.35", "energy_from_the_grain_eV": -0.489, "dft_version": "0.2.0", "k_mesh": [5, 5, 2], "energy_eV": -406873.6715137683, "stress_GPa": [[-0.0412, -0.0705, 0.2652], [-0.0705, -2.0511, -0.4462], [0.2652, -0.4462, -3.56]], "total_site_moment_bohr_magnetons": 151.26, "start_made_by": "relaxation in the learned potential PET-OMat", "start_angstrom": {"symbols": ["Co", "Co", "Co", "Co", "Co", "Co", "Co", "Co", "Co", "Co", "Co", "Co", "Co", "Co", "Co", "Co", "Co", "Co", "Co", "Co", "Co", "Co", "Co", "Co", "Co", "Co", "Co", "Co", "Co", "Co", "Co", "Co", "Co", "Co", "Co", "Co", "Co", "Co", "Co", "Co", "Co", "Co", "Co", "Co", "Co", "Co", "Co", "Co", "Co", "Co", "Co", "Co", "Co", "Co", "Co", "Co", "Co", "Co", "Co", "Co", "Co", "Co", "Co", "Co", "Co", "Co", "Co", "Co", "Co", "Co", "Co", "Co", "Na", "Co", "Co", "Co", "Co", "Co", "Co", "Co"], "cell": [[4.280244, 4.716176, 0.0], [-4.280244, 4.716176, 0.0], [0.0, 0.786029, 21.322806]], "positions": [[0.737396, 2.508154, 16.582568], [1.426735, 4.868645, 16.58192], [-1.419748, 6.567847, 17.676568], [-0.691698, 8.927944, 17.67653], [-3.552352, 5.931134, 18.700616], [1.443119, 3.574048, 18.698669], [2.87054, 5.279791, 19.765453], [-0.697021, 7.638768, 19.763304], [0.734575, 4.623173, 20.802042], [-2.838277, 6.982501, 20.800821], [2.876634, 3.183521, 0.535638], [-0.696975, 5.5422, 0.533393], [0.735138, 2.527889, 1.574904], [-2.83402, 4.885099, 1.572938], [-1.40634, 6.592466, 2.63371], [3.590165, 4.235373, 2.634245], [0.7297, 1.235349, 3.666397], [1.460045, 3.592585, 3.670182], [-1.388251, 5.312326, 4.751462], [-0.70032, 7.661835, 4.742817], [3.563048, 5.54227, 15.604232], [-1.402901, 7.900697, 15.607735], [0.703218, 3.838018, 14.453081], [-2.822702, 6.186082, 14.454038], [-1.420431, 8.007852, 13.308791], [-0.705595, 5.655494, 13.291851], [0.726083, 2.601797, 12.340007], [1.425162, 4.963564, 12.287472], [-1.4426, 6.68461, 11.219629], [-0.69093, 9.000216, 11.270572], [0.745926, 1.357108, 10.233747], [1.383563, 3.65423, 10.235801], [-1.434895, 5.428847, 9.085006], [-0.732412, 7.702362, 9.081443], [0.638064, 4.735043, 8.057087], [1.389775, 2.441444, 8.094577], [2.887626, 4.019428, 6.821006], [-0.715177, 6.422462, 6.902373], [1.440603, 2.247378, 5.747164], [-3.535131, 4.597241, 5.725117], [0.737221, 7.222481, 16.581693], [-2.852349, 4.865728, 16.581978], [2.860437, 6.568709, 17.678669], [-0.692164, 4.212325, 17.674025], [0.727126, 5.931112, 18.700818], [1.443206, 8.289862, 18.698838], [-1.409723, 5.279466, 19.76466], [-0.696496, 2.923087, 19.763518], [0.734603, 9.339323, 20.801824], [1.442008, 6.982208, 20.800373], [-1.404815, 3.182903, 0.535712], [-0.696194, 0.826755, 0.534018], [0.734019, 7.24042, 1.57426], [1.448959, 4.884684, 1.571984], [-1.404627, 1.876415, 2.633504], [-0.689569, 4.239462, 2.628991], [0.728979, 5.943509, 3.665358], [-2.819894, 3.589221, 3.661741], [2.891077, 5.313078, 4.748933], [-0.705505, 2.965141, 4.738574], [-0.718683, 5.542647, 15.596377], [-1.401593, 3.179912, 15.605537], [0.696792, 8.547678, 14.454065], [1.458545, 6.188631, 14.446613], [-1.414524, 3.310465, 13.306525], [3.566291, 5.65333, 13.301827], [0.732754, 7.316303, 12.324524], [-2.864026, 4.952727, 12.320271], [2.84817, 6.727424, 11.268937], [-0.717749, 4.33093, 11.209913], [0.649233, 6.077714, 10.209118], [-2.87382, 3.702303, 10.172562], [2.858723, 5.423474, 9.022259], [-0.744529, 3.137722, 9.064693], [-3.450208, 4.792721, 8.007777], [1.307809, 7.218631, 8.013157], [-1.431838, 4.070653, 6.894153], [-0.626021, 1.767768, 6.811546], [1.44107, 6.94831, 5.747158], [0.751006, 4.610254, 5.763655]]}, "relaxed_by_dft_angstrom": {"symbols": ["Co", "Co", "Co", "Co", "Co", "Co", "Co", "Co", "Co", "Co", "Co", "Co", "Co", "Co", "Co", "Co", "Co", "Co", "Co", "Co", "Co", "Co", "Co", "Co", "Co", "Co", "Co", "Co", "Co", "Co", "Co", "Co", "Co", "Co", "Co", "Co", "Co", "Co", "Co", "Co", "Co", "Co", "Co", "Co", "Co", "Co", "Co", "Co", "Co", "Co", "Co", "Co", "Co", "Co", "Co", "Co", "Co", "Co", "Co", "Co", "Co", "Co", "Co", "Co", "Co", "Co", "Co", "Co", "Co", "Co", "Co", "Co", "Na", "Co", "Co", "Co", "Co", "Co", "Co", "Co"], "cell": [[4.280244, 4.716176, 0.0], [-4.280244, 4.716176, 0.0], [0.0, 0.786029, 21.322806]], "positions": [[0.746303, 2.398048, 16.611197], [1.409019, 4.759297, 16.608507], [-1.411285, 6.447817, 17.683656], [-0.706648, 8.805413, 17.677713], [-3.550764, 5.79923, 18.714912], [1.439509, 3.447247, 18.711682], [2.869243, 5.14161, 19.761712], [-0.691102, 7.505596, 19.759455], [0.733592, 4.499717, 20.804483], [-2.82874, 6.860436, 20.798405], [2.877127, 3.059039, 0.529005], [-0.685581, 5.424033, 0.526064], [0.747298, 2.411682, 1.569171], [-2.823475, 4.771435, 1.559429], [-1.386876, 6.472718, 2.630228], [3.597037, 4.110573, 2.61318], [0.760247, 1.110916, 3.648907], [1.446628, 3.47292, 3.65247], [-1.336888, 5.182659, 4.732173], [-0.693501, 7.540673, 4.71299], [3.509795, 5.36842, 15.601124], [-1.366022, 7.717728, 15.592002], [0.735588, 3.865018, 14.487687], [-2.877924, 6.222083, 14.473059], [-1.411184, 8.338773, 13.346744], [-0.738741, 5.982996, 13.346136], [0.729966, 2.879278, 12.307839], [1.386374, 5.224508, 12.29063], [-1.416592, 6.962373, 11.252848], [-0.746832, 9.281507, 11.277815], [0.772228, 1.611202, 10.207998], [1.339465, 3.92033, 10.227447], [-1.387986, 5.611946, 9.1394], [-0.840358, 7.876365, 9.099915], [0.681824, 5.067818, 8.050899], [1.278686, 2.754779, 8.028514], [3.034174, 3.982689, 6.820628], [-0.858791, 6.352168, 6.88503], [1.407777, 2.097717, 5.724425], [-3.429931, 4.423511, 5.726828], [0.74469, 7.113469, 16.615253], [-2.871996, 4.760854, 16.607707], [2.869762, 6.447002, 17.686204], [-0.706849, 4.091587, 17.678992], [0.728825, 5.800515, 18.715945], [1.440819, 8.163432, 18.710598], [-1.410802, 5.14302, 19.763784], [-0.691343, 2.790368, 19.759709], [0.733812, 9.212763, 20.802966], [1.453531, 6.859667, 20.799372], [-1.401167, 3.060535, 0.530016], [-0.684388, 0.702061, 0.522319], [0.742749, 7.122663, 1.563449], [1.455802, 4.771613, 1.566701], [-1.385801, 1.752403, 2.611182], [-0.684063, 4.12525, 2.611529], [0.773993, 5.830548, 3.65959], [-2.827292, 3.466196, 3.638984], [2.918898, 5.167917, 4.696317], [-0.725902, 2.828194, 4.690039], [-0.772197, 5.369861, 15.596093], [-1.366524, 3.003579, 15.603129], [0.72332, 8.575161, 14.487826], [1.393066, 6.227977, 14.481636], [-1.412378, 3.642119, 13.373687], [3.518575, 6.000035, 13.365483], [0.754673, 7.594307, 12.30094], [-2.914288, 5.23008, 12.29444], [2.883004, 6.980614, 11.254703], [-0.781557, 4.594149, 11.261708], [0.688216, 6.304152, 10.215669], [-2.94585, 3.939733, 10.161618], [2.924503, 5.621984, 8.972829], [-0.7948, 3.348668, 9.133598], [-3.28643, 5.110252, 7.921812], [1.204188, 7.498728, 8.003648], [-1.30049, 3.962599, 6.89018], [-0.678442, 1.66953, 6.716103], [1.365981, 6.759836, 5.808276], [0.834532, 4.426585, 5.798703]]}}, {"cell": "clean (10-13) twin boundary", "dft_version": "0.2.0", "k_mesh": [5, 4, 2], "energy_eV": -492624.10364061885, "stress_GPa": [[1.2645, -0.041, 0.0491], [-0.041, -0.2056, 0.6245], [0.0491, 0.6245, -1.3736]], "total_site_moment_bohr_magnetons": 182.85, "start_made_by": "relaxation in the learned potential PET-OMat", "start_angstrom": {"symbols": ["Co", "Co", "Co", "Co", "Co", "Co", "Co", "Co", "Co", "Co", "Co", "Co", "Co", "Co", "Co", "Co", "Co", "Co", "Co", "Co", "Co", "Co", "Co", "Co", "Co", "Co", "Co", "Co", "Co", "Co", "Co", "Co", "Co", "Co", "Co", "Co", "Co", "Co", "Co", "Co", "Co", "Co", "Co", "Co", "Co", "Co", "Co", "Co", "Co", "Co", "Co", "Co", "Co", "Co", "Co", "Co", "Co", "Co", "Co", "Co", "Co", "Co", "Co", "Co", "Co", "Co", "Co", "Co", "Co", "Co", "Co", "Co", "Co", "Co", "Co", "Co", "Co", "Co", "Co", "Co", "Co", "Co", "Co", "Co", "Co", "Co", "Co", "Co", "Co", "Co", "Co", "Co", "Co", "Co", "Co", "Co"], "cell": [[7.4136, -0.0, -0.0], [-1.2356, 7.573413, -0.0], [-1.215007, 3.408036, 18.323157]], "positions": [[-0.071308, 6.622977, 14.481164], [2.400143, 10.134631, 14.23582], [1.165683, 8.470798, 15.61734], [-0.070311, 4.372035, 15.399248], [2.402095, 10.296046, 16.721732], [1.16606, 6.199172, 16.549107], [-0.068477, 4.54036, 17.865821], [-0.068237, 8.03134, 17.679883], [2.383431, 2.960263, 0.669732], [2.383671, 6.451243, 0.483794], [1.149134, 4.792431, 1.800508], [-0.086902, 0.695556, 1.627882], [2.385504, 6.619567, 2.950367], [1.149511, 2.520805, 2.732275], [-0.084949, 0.856972, 4.113794], [2.386501, 4.368625, 3.86845], [3.635179, 8.303129, 13.210129], [1.162331, 4.779273, 13.293184], [-0.075213, 2.949952, 12.064503], [-0.074289, 6.498415, 12.054003], [1.15883, 4.775444, 10.830948], [1.159183, 8.288173, 10.879035], [2.392717, 6.615387, 9.615849], [1.15929, 2.550564, 9.904503], [1.155904, 8.441039, 8.445111], [-0.077523, 4.376215, 8.733765], [1.156011, 2.70343, 7.470579], [1.156364, 6.216159, 7.518666], [2.389483, 4.493188, 6.295611], [2.390407, 8.041651, 6.285111], [1.152863, 6.21233, 5.05643], [1.151215, 2.688474, 5.139485], [2.399892, 6.622977, 14.481164], [4.871343, 10.134631, 14.23582], [3.636883, 8.470798, 15.61734], [2.400889, 4.372035, 15.399248], [4.873295, 10.296046, 16.721732], [3.63726, 6.199172, 16.549107], [2.402723, 4.54036, 17.865821], [2.402963, 8.03134, 17.679883], [4.854631, 2.960263, 0.669732], [4.854871, 6.451243, 0.483794], [3.620334, 4.792431, 1.800508], [2.384298, 0.695556, 1.627882], [4.856704, 6.619567, 2.950367], [3.620711, 2.520805, 2.732275], [2.386251, 0.856972, 4.113794], [4.857701, 4.368625, 3.86845], [-1.307221, 8.303129, 13.210129], [3.633531, 4.779273, 13.293184], [2.395987, 2.949952, 12.064503], [2.396911, 6.498415, 12.054003], [3.63003, 4.775444, 10.830948], [3.630383, 8.288173, 10.879035], [4.863917, 6.615387, 9.615849], [3.63049, 2.550564, 9.904503], [3.627104, 8.441039, 8.445111], [2.393677, 4.376215, 8.733765], [3.627211, 2.70343, 7.470579], [3.627564, 6.216159, 7.518666], [4.860683, 4.493188, 6.295611], [4.861607, 8.041651, 6.285111], [3.624063, 6.21233, 5.05643], [3.622415, 2.688474, 5.139485], [4.871092, 6.622977, 14.481164], [-0.071057, 10.134631, 14.23582], [-1.305517, 8.470798, 15.61734], [4.872089, 4.372035, 15.399248], [-0.069105, 10.296046, 16.721732], [-1.30514, 6.199172, 16.549107], [4.873923, 4.54036, 17.865821], [4.874163, 8.03134, 17.679883], [-0.087769, 2.960263, 0.669732], [-0.087529, 6.451243, 0.483794], [6.091534, 4.792431, 1.800508], [4.855498, 0.695556, 1.627882], [-0.085696, 6.619567, 2.950367], [6.091911, 2.520805, 2.732275], [4.857451, 0.856972, 4.113794], [-0.084699, 4.368625, 3.86845], [1.163979, 8.303129, 13.210129], [6.104731, 4.779273, 13.293184], [4.867187, 2.949952, 12.064503], [4.868111, 6.498415, 12.054003], [6.10123, 4.775444, 10.830948], [-1.312017, 8.288173, 10.879035], [-0.078483, 6.615387, 9.615849], [6.10169, 2.550564, 9.904503], [-1.315296, 8.441039, 8.445111], [4.864877, 4.376215, 8.733765], [6.098411, 2.70343, 7.470579], [6.098764, 6.216159, 7.518666], [-0.081717, 4.493188, 6.295611], [-0.080793, 8.041651, 6.285111], [6.095263, 6.21233, 5.05643], [6.093615, 2.688474, 5.139485]]}, "relaxed_by_dft_angstrom": {"symbols": ["Co", "Co", "Co", "Co", "Co", "Co", "Co", "Co", "Co", "Co", "Co", "Co", "Co", "Co", "Co", "Co", "Co", "Co", "Co", "Co", "Co", "Co", "Co", "Co", "Co", "Co", "Co", "Co", "Co", "Co", "Co", "Co", "Co", "Co", "Co", "Co", "Co", "Co", "Co", "Co", "Co", "Co", "Co", "Co", "Co", "Co", "Co", "Co", "Co", "Co", "Co", "Co", "Co", "Co", "Co", "Co", "Co", "Co", "Co", "Co", "Co", "Co", "Co", "Co", "Co", "Co", "Co", "Co", "Co", "Co", "Co", "Co", "Co", "Co", "Co", "Co", "Co", "Co", "Co", "Co", "Co", "Co", "Co", "Co", "Co", "Co", "Co", "Co", "Co", "Co", "Co", "Co", "Co", "Co", "Co", "Co"], "cell": [[7.4136, 0.0, 0.0], [-1.2356, 7.573413, 0.0], [-1.215007, 3.408036, 18.323157]], "positions": [[-0.06932, 6.64885, 14.47396], [2.400984, 10.188951, 14.239893], [1.166637, 8.493924, 15.610114], [-0.069882, 4.396785, 15.414468], [2.402877, 10.306472, 16.720107], [1.166482, 6.215333, 16.553379], [-0.067511, 4.54457, 17.866509], [-0.068581, 8.035026, 17.674411], [2.383775, 2.956576, 0.675203], [2.382705, 6.447033, 0.483105], [1.148712, 4.776269, 1.796236], [-0.087683, 0.68513, 1.629508], [2.385076, 6.594818, 2.935146], [1.148557, 2.497679, 2.739501], [-0.08579, 0.802652, 4.109722], [2.384514, 4.342753, 3.875654], [3.637808, 8.35349, 13.205769], [1.164238, 4.825351, 13.292336], [-0.073833, 2.960245, 12.063854], [-0.073758, 6.544958, 12.053278], [1.159217, 4.806254, 10.841246], [1.15712, 8.32475, 10.874947], [2.392562, 6.612077, 9.636264], [1.158405, 2.586865, 9.895426], [1.156789, 8.404738, 8.454189], [-0.077368, 4.379525, 8.713351], [1.158074, 2.666853, 7.474667], [1.155977, 6.185349, 7.508368], [2.388952, 4.446644, 6.296336], [2.389027, 8.031358, 6.285761], [1.150956, 6.166251, 5.057279], [1.148586, 2.638112, 5.143846], [2.40188, 6.64885, 14.47396], [4.872184, 10.188951, 14.239893], [3.637837, 8.493924, 15.610114], [2.401318, 4.396785, 15.414468], [4.874077, 10.306472, 16.720107], [3.637682, 6.215333, 16.553379], [2.403689, 4.54457, 17.866509], [2.402619, 8.035026, 17.674411], [4.854975, 2.956576, 0.675203], [4.853905, 6.447033, 0.483105], [3.619912, 4.776269, 1.796236], [2.383517, 0.68513, 1.629508], [4.856276, 6.594818, 2.935146], [3.619757, 2.497679, 2.739501], [2.38541, 0.802652, 4.109722], [4.855714, 4.342753, 3.875654], [-1.304592, 8.35349, 13.205769], [3.635438, 4.825351, 13.292336], [2.397367, 2.960245, 12.063854], [2.397442, 6.544958, 12.053278], [3.630417, 4.806254, 10.841246], [3.62832, 8.32475, 10.874947], [4.863762, 6.612077, 9.636264], [3.629605, 2.586865, 9.895426], [3.627989, 8.404738, 8.454189], [2.393832, 4.379525, 8.713351], [3.629274, 2.666853, 7.474667], [3.627177, 6.185349, 7.508368], [4.860152, 4.446644, 6.296336], [4.860227, 8.031358, 6.285761], [3.622156, 6.166251, 5.057279], [3.619786, 2.638112, 5.143846], [4.87308, 6.64885, 14.47396], [-0.070216, 10.188951, 14.239893], [-1.304563, 8.493924, 15.610114], [4.872518, 4.396785, 15.414468], [-0.068323, 10.306472, 16.720107], [-1.304718, 6.215333, 16.553379], [4.874889, 4.54457, 17.866509], [4.873819, 8.035026, 17.674411], [-0.087425, 2.956576, 0.675203], [-0.088495, 6.447033, 0.483105], [6.091112, 4.776269, 1.796236], [4.854717, 0.68513, 1.629508], [-0.086124, 6.594818, 2.935146], [6.090957, 2.497679, 2.739501], [4.85661, 0.802652, 4.109722], [-0.086686, 4.342753, 3.875654], [1.166608, 8.35349, 13.205769], [6.106638, 4.825351, 13.292336], [4.868567, 2.960245, 12.063854], [4.868642, 6.544958, 12.053278], [6.101617, 4.806254, 10.841246], [-1.31408, 8.32475, 10.874947], [-0.078638, 6.612077, 9.636264], [6.100805, 2.586865, 9.895426], [-1.314411, 8.404738, 8.454189], [4.865032, 4.379525, 8.713351], [6.100474, 2.666853, 7.474667], [6.098377, 6.185349, 7.508368], [-0.082248, 4.446644, 6.296336], [-0.082173, 8.031358, 6.285761], [6.093356, 6.166251, 5.057279], [6.090986, 2.638112, 5.143846]]}}, {"cell": "(10-13) twin boundary with one Na", "site": "in place of one Co, 0.0 Å from site 4, with like sites only 2.47 Å apart, 12 neighbours at 2.55–2.68 Å and the next at 3.42", "energy_from_the_grain_eV": -0.732, "dft_version": "0.2.0", "k_mesh": [5, 4, 2], "energy_eV": -488978.5498896882, "stress_GPa": [[-0.5871, -0.0093, 0.0083], [-0.0093, -1.2424, 0.6813], [0.0083, 0.6813, -3.5623]], "total_site_moment_bohr_magnetons": 180.5, "start_made_by": "relaxation in the learned potential PET-OMat", "start_angstrom": {"symbols": ["Co", "Co", "Co", "Co", "Co", "Co", "Co", "Co", "Co", "Co", "Co", "Co", "Co", "Co", "Co", "Co", "Co", "Co", "Co", "Co", "Co", "Co", "Co", "Co", "Co", "Co", "Co", "Co", "Co", "Na", "Co", "Co", "Co", "Co", "Co", "Co", "Co", "Co", "Co", "Co", "Co", "Co", "Co", "Co", "Co", "Co", "Co", "Co", "Co", "Co", "Co", "Co", "Co", "Co", "Co", "Co", "Co", "Co", "Co", "Co", "Co", "Co", "Co", "Co", "Co", "Co", "Co", "Co", "Co", "Co", "Co", "Co", "Co", "Co", "Co", "Co", "Co", "Co", "Co", "Co", "Co", "Co", "Co", "Co", "Co", "Co", "Co", "Co", "Co", "Co", "Co", "Co", "Co", "Co", "Co", "Co"], "cell": [[7.4136, 0.0, 0.0], [-1.2356, 7.573413, 0.0], [-1.215007, 3.408036, 18.323157]], "positions": [[-0.066394, 6.656218, 14.484675], [2.403968, 10.196684, 14.252228], [1.168937, 8.500938, 15.620259], [-0.06715, 4.403162, 15.419828], [2.403791, 10.313347, 16.722401], [1.168337, 6.221339, 16.553877], [-0.067991, 4.550078, 17.858375], [-0.067786, 8.040542, 17.67108], [2.381466, 2.963078, 0.66418], [2.382618, 6.450758, 0.476803], [1.147079, 4.783478, 1.783641], [-0.085256, 0.689527, 1.617457], [2.38469, 6.601765, 2.93656], [1.1411, 2.507517, 2.724495], [-0.084212, 0.789681, 4.095724], [2.370443, 4.352626, 3.853545], [3.642646, 8.358286, 13.234805], [1.166433, 4.832482, 13.306774], [-0.071781, 2.966008, 12.084777], [-0.073175, 6.549224, 12.074506], [1.159529, 4.815559, 10.862425], [1.151273, 8.331964, 10.916999], [2.392899, 6.625474, 9.646262], [1.150899, 2.596862, 9.918333], [1.134551, 8.437792, 8.570573], [-0.077551, 4.363935, 8.72411], [1.181549, 2.64595, 7.474069], [1.112839, 6.144466, 7.559978], [2.382902, 4.489219, 6.301736], [2.390672, 8.109935, 6.290337], [1.105878, 6.123034, 5.014835], [1.167974, 2.61362, 5.150738], [2.405303, 6.653594, 14.485709], [4.875522, 10.195022, 14.250587], [3.639151, 8.500884, 15.620534], [2.403289, 4.4024, 15.41913], [4.876007, 10.312248, 16.718274], [3.640603, 6.22089, 16.553795], [2.404518, 4.553266, 17.855949], [2.403935, 8.039257, 17.672623], [4.857715, 2.963395, 0.663157], [4.857333, 6.44908, 0.471268], [3.618548, 4.787534, 1.783067], [2.382353, 0.686043, 1.60148], [4.862596, 6.596371, 2.909188], [3.620715, 2.507379, 2.708481], [2.360479, 0.826625, 4.00391], [4.869685, 4.351627, 3.854309], [-1.299389, 8.361009, 13.214908], [3.637748, 4.833097, 13.307117], [2.396982, 2.970077, 12.084789], [2.39781, 6.550609, 12.070041], [3.630538, 4.822209, 10.863525], [3.627144, 8.333482, 10.920119], [4.868924, 6.616646, 9.668798], [3.630019, 2.600595, 9.936507], [3.651001, 8.439671, 8.570061], [2.381622, 4.391543, 8.746264], [3.624298, 2.762431, 7.554596], [3.668508, 6.142294, 7.561727], [4.870847, 4.428804, 6.300524], [4.941331, 8.004075, 6.28971], [3.662715, 6.120734, 5.013307], [3.609971, 2.739129, 5.071008], [4.877829, 6.656081, 14.485513], [-0.067546, 10.195323, 14.250848], [-1.302136, 8.501213, 15.61353], [4.874728, 4.403015, 15.419969], [-0.066651, 10.312718, 16.720882], [-1.301763, 6.221858, 16.553014], [4.878948, 4.550096, 17.858829], [4.876701, 8.038914, 17.669024], [-0.085909, 2.960751, 0.662373], [-0.089325, 6.450018, 0.471404], [6.093493, 4.775658, 1.780424], [4.856045, 0.686805, 1.599525], [-0.093024, 6.586267, 2.913], [6.099042, 2.499987, 2.72115], [4.877681, 0.827146, 4.003728], [-0.089488, 4.32571, 3.872175], [1.172856, 8.359235, 13.23317], [6.109524, 4.831761, 13.308487], [4.870567, 2.969934, 12.085641], [4.872253, 6.549855, 12.074995], [6.104403, 4.808665, 10.865396], [-1.313365, 8.328014, 10.889181], [-0.083911, 6.604206, 9.666118], [6.108941, 2.589237, 9.921459], [-1.310188, 8.391958, 8.471377], [4.881903, 4.389317, 8.743303], [6.086371, 2.637359, 7.478194], [6.101633, 6.158794, 7.529218], [-0.085927, 4.418218, 6.2988], [-0.162139, 8.012082, 6.28721], [6.094941, 6.14043, 5.044776], [6.069254, 2.603779, 5.146715]]}, "relaxed_by_dft_angstrom": {"symbols": ["Co", "Co", "Co", "Co", "Co", "Co", "Co", "Co", "Co", "Co", "Co", "Co", "Co", "Co", "Co", "Co", "Co", "Co", "Co", "Co", "Co", "Co", "Co", "Co", "Co", "Co", "Co", "Co", "Co", "Na", "Co", "Co", "Co", "Co", "Co", "Co", "Co", "Co", "Co", "Co", "Co", "Co", "Co", "Co", "Co", "Co", "Co", "Co", "Co", "Co", "Co", "Co", "Co", "Co", "Co", "Co", "Co", "Co", "Co", "Co", "Co", "Co", "Co", "Co", "Co", "Co", "Co", "Co", "Co", "Co", "Co", "Co", "Co", "Co", "Co", "Co", "Co", "Co", "Co", "Co", "Co", "Co", "Co", "Co", "Co", "Co", "Co", "Co", "Co", "Co", "Co", "Co", "Co", "Co", "Co", "Co"], "cell": [[7.4136, 0.0, 0.0], [-1.2356, 7.573413, 0.0], [-1.215007, 3.408036, 18.323157]], "positions": [[-0.065245, 6.651777, 14.484013], [2.404139, 10.19028, 14.259772], [1.169787, 8.502324, 15.612157], [-0.066738, 4.398993, 15.423527], [2.404217, 10.312945, 16.717348], [1.168931, 6.213749, 16.560325], [-0.066316, 4.551515, 17.852651], [-0.06787, 8.034083, 17.674966], [2.380512, 2.968255, 0.656812], [2.382802, 6.444767, 0.476563], [1.149345, 4.787856, 1.774751], [-0.086037, 0.685397, 1.624766], [2.385978, 6.605046, 2.929469], [1.14466, 2.50285, 2.728813], [-0.084241, 0.810649, 4.067551], [2.370752, 4.344159, 3.854817], [3.641146, 8.347016, 13.243714], [1.166668, 4.819371, 13.298264], [-0.069995, 2.951761, 12.079874], [-0.074446, 6.539935, 12.078799], [1.162721, 4.806221, 10.869139], [1.150081, 8.319315, 10.915351], [2.394395, 6.632393, 9.645567], [1.154201, 2.590809, 9.909708], [1.137309, 8.450815, 8.570428], [-0.080091, 4.36294, 8.728033], [1.181708, 2.665784, 7.473054], [1.084853, 6.161122, 7.559917], [2.370519, 4.552184, 6.301586], [2.394474, 8.08339, 6.293267], [1.081622, 6.136583, 5.009455], [1.165032, 2.633714, 5.146099], [2.405411, 6.64544, 14.482433], [4.877226, 10.188373, 14.254559], [3.638828, 8.502785, 15.612023], [2.403497, 4.396651, 15.424937], [4.876969, 10.314203, 16.711331], [3.639283, 6.212704, 16.560391], [2.404454, 4.555632, 17.850222], [2.404451, 8.028556, 17.681409], [4.858609, 2.966406, 0.655295], [4.857547, 6.445116, 0.472521], [3.617686, 4.789605, 1.781572], [2.382839, 0.674247, 1.616481], [4.864487, 6.591847, 2.90118], [3.622227, 2.502941, 2.709463], [2.364265, 0.836213, 4.012004], [4.874659, 4.339918, 3.856363], [-1.298362, 8.349842, 13.224387], [3.639745, 4.818639, 13.296778], [2.397378, 2.959193, 12.084219], [2.397862, 6.536882, 12.072904], [3.628217, 4.815272, 10.865174], [3.625156, 8.321298, 10.920387], [4.867324, 6.611911, 9.672866], [3.628508, 2.603117, 9.941685], [3.647343, 8.451201, 8.57297], [2.381801, 4.391699, 8.743298], [3.617174, 2.776476, 7.548052], [3.694267, 6.155904, 7.558355], [4.889678, 4.450284, 6.299454], [4.945843, 8.010831, 6.292071], [3.685726, 6.131012, 5.013195], [3.600104, 2.759999, 5.075638], [4.877512, 6.650116, 14.484653], [-0.068076, 10.188185, 14.256571], [-1.301843, 8.50106, 15.606561], [4.87423, 4.398428, 15.425045], [-0.065449, 10.312544, 16.715176], [-1.30167, 6.213028, 16.561936], [4.877738, 4.551566, 17.852908], [4.877363, 8.034237, 17.670548], [-0.086175, 2.962966, 0.655032], [-0.088999, 6.448264, 0.470342], [6.093207, 4.783417, 1.763301], [4.855454, 0.673453, 1.61356], [-0.096092, 6.581697, 2.902218], [6.097785, 2.493585, 2.728097], [4.870737, 0.83479, 4.008986], [-0.093382, 4.319242, 3.865212], [1.1763, 8.349646, 13.239568], [6.111484, 4.819625, 13.302794], [4.872982, 2.958013, 12.087811], [4.873901, 6.539926, 12.080109], [6.102646, 4.802715, 10.87884], [-1.315573, 8.320626, 10.888818], [-0.085133, 6.598589, 9.67109], [6.104423, 2.582981, 9.913406], [-1.30754, 8.415034, 8.496137], [4.883822, 4.382414, 8.741125], [6.090276, 2.643596, 7.479543], [6.101214, 6.183284, 7.521733], [-0.097899, 4.428253, 6.294433], [-0.159987, 8.026738, 6.292128], [6.095225, 6.170304, 5.055273], [6.071181, 2.610453, 5.143146]]}}, {"cell": "(10-13) twin boundary with one Na", "site": "in place of one Co, 0.3 Å from site 1, with like sites only 2.33 Å apart, 11 neighbours at 2.41–2.69 Å and the next at 3.22", "energy_from_the_grain_eV": -0.44, "dft_version": "0.2.0", "k_mesh": [5, 4, 2], "energy_eV": -488978.28759912285, "stress_GPa": [[-0.1746, -0.0702, 0.0079], [-0.0702, -2.3338, 0.0076], [0.0079, 0.0076, -2.7624]], "total_site_moment_bohr_magnetons": 180.5, "start_made_by": "relaxation in the learned potential PET-OMat", "start_angstrom": {"symbols": ["Co", "Co", "Co", "Co", "Co", "Co", "Co", "Co", "Co", "Co", "Co", "Co", "Co", "Co", "Co", "Co", "Co", "Co", "Co", "Co", "Co", "Co", "Co", "Co", "Co", "Co", "Co", "Co", "Co", "Co", "Co", "Co", "Co", "Co", "Co", "Co", "Co", "Co", "Co", "Co", "Co", "Co", "Co", "Co", "Co", "Co", "Co", "Co", "Co", "Co", "Co", "Co", "Co", "Co", "Co", "Co", "Co", "Co", "Co", "Co", "Co", "Co", "Co", "Na", "Co", "Co", "Co", "Co", "Co", "Co", "Co", "Co", "Co", "Co", "Co", "Co", "Co", "Co", "Co", "Co", "Co", "Co", "Co", "Co", "Co", "Co", "Co", "Co", "Co", "Co", "Co", "Co", "Co", "Co", "Co", "Co"], "cell": [[7.4136, 0.0, 0.0], [-1.2356, 7.573413, 0.0], [-1.215007, 3.408036, 18.323157]], "positions": [[-0.066417, 6.661449, 14.479173], [2.403616, 10.199561, 14.246474], [1.168658, 8.501706, 15.612819], [-0.068071, 4.404404, 15.416803], [2.404889, 10.310484, 16.718032], [1.168567, 6.218723, 16.550112], [-0.068065, 4.545766, 17.858744], [-0.068258, 8.034613, 17.666389], [2.382179, 2.952182, 0.664845], [2.384059, 6.441257, 0.471026], [1.147977, 4.769422, 1.779255], [-0.087906, 0.691196, 1.617774], [2.383894, 6.575208, 2.91444], [1.162958, 2.493582, 2.745082], [-0.085213, 0.786926, 4.088152], [2.367548, 4.363023, 3.845888], [3.642537, 8.366101, 13.216744], [1.164917, 4.840048, 13.303324], [-0.073466, 2.972232, 12.069472], [-0.073787, 6.561953, 12.064138], [1.152993, 4.820972, 10.861172], [1.146981, 8.339454, 10.888205], [2.39269, 6.642814, 9.658699], [1.157116, 2.601283, 9.898313], [1.158934, 8.411733, 8.453822], [-0.081997, 4.376549, 8.719214], [1.187422, 2.682547, 7.460435], [1.133861, 6.177573, 7.539779], [2.350946, 4.507945, 6.352644], [2.395025, 7.852129, 6.352937], [1.143109, 6.149583, 5.045798], [1.060403, 2.649952, 5.130732], [2.404858, 6.660049, 14.480388], [4.875955, 10.199384, 14.245248], [3.639134, 8.501246, 15.613444], [2.402719, 4.403238, 15.416463], [4.875307, 10.309409, 16.717111], [3.640166, 6.218095, 16.550147], [2.405299, 4.544538, 17.857124], [2.4045, 8.033361, 17.669273], [4.858476, 2.950882, 0.664323], [4.856569, 6.443324, 0.473833], [3.62148, 4.765363, 1.786257], [2.385302, 0.677227, 1.605816], [4.863062, 6.578677, 2.9177], [3.62156, 2.49324, 2.68821], [2.34578, 0.730876, 4.043643], [4.875197, 4.367373, 3.848463], [-1.299829, 8.367705, 13.208785], [3.637674, 4.840306, 13.305345], [2.392966, 2.979385, 12.084422], [2.396395, 6.560949, 12.066355], [3.632295, 4.833237, 10.868138], [3.630071, 8.342991, 10.89466], [4.865997, 6.643881, 9.654987], [3.629679, 2.602491, 9.958367], [3.62688, 8.411717, 8.45392], [2.378347, 4.420857, 8.76331], [3.631136, 2.73927, 7.676251], [3.641335, 6.170721, 7.54567], [4.907199, 4.506781, 6.350745], [4.83252, 8.047116, 6.268171], [3.627505, 6.103846, 5.052824], [3.619756, 2.525763, 5.284533], [4.877285, 6.660915, 14.480317], [-0.069047, 10.199242, 14.245152], [-1.302723, 8.501657, 15.609516], [4.875261, 4.404305, 15.417028], [-0.067431, 10.31006, 16.717957], [-1.302299, 6.21953, 16.553664], [4.878155, 4.54448, 17.859344], [4.875995, 8.0342, 17.665551], [-0.087217, 2.954157, 0.67534], [-0.090105, 6.445167, 0.471603], [6.091462, 4.763091, 1.776405], [4.855291, 0.674828, 1.609138], [-0.089577, 6.585915, 2.910663], [6.073685, 2.489376, 2.748479], [4.894502, 0.711967, 4.055652], [-0.090609, 4.366959, 3.851992], [1.17207, 8.367187, 13.213879], [6.109954, 4.84001, 13.303652], [4.874017, 2.979799, 12.085292], [4.873043, 6.561736, 12.066143], [6.107455, 4.82103, 10.861926], [-1.312733, 8.344015, 10.877735], [-0.082469, 6.623006, 9.649727], [6.100866, 2.599201, 9.898312], [-1.313234, 8.432249, 8.449141], [4.886688, 4.421519, 8.7604], [6.071984, 2.675503, 7.457747], [6.10718, 6.218495, 7.515232], [-0.087203, 4.458923, 6.300608], [-0.054612, 8.061254, 6.2682], [6.099354, 6.182416, 5.060195], [6.176363, 2.643129, 5.129926]]}, "relaxed_by_dft_angstrom": {"symbols": ["Co", "Co", "Co", "Co", "Co", "Co", "Co", "Co", "Co", "Co", "Co", "Co", "Co", "Co", "Co", "Co", "Co", "Co", "Co", "Co", "Co", "Co", "Co", "Co", "Co", "Co", "Co", "Co", "Co", "Co", "Co", "Co", "Co", "Co", "Co", "Co", "Co", "Co", "Co", "Co", "Co", "Co", "Co", "Co", "Co", "Co", "Co", "Co", "Co", "Co", "Co", "Co", "Co", "Co", "Co", "Co", "Co", "Co", "Co", "Co", "Co", "Co", "Co", "Na", "Co", "Co", "Co", "Co", "Co", "Co", "Co", "Co", "Co", "Co", "Co", "Co", "Co", "Co", "Co", "Co", "Co", "Co", "Co", "Co", "Co", "Co", "Co", "Co", "Co", "Co", "Co", "Co", "Co", "Co", "Co", "Co"], "cell": [[7.4136, 0.0, 0.0], [-1.2356, 7.573413, 0.0], [-1.215007, 3.408036, 18.323157]], "positions": [[-0.065579, 6.660012, 14.479571], [2.403359, 10.197299, 14.244351], [1.168053, 8.497491, 15.608363], [-0.067354, 4.402246, 15.417901], [2.404448, 10.296672, 16.728826], [1.167281, 6.212093, 16.552844], [-0.067529, 4.532981, 17.867103], [-0.06662, 8.029606, 17.664267], [2.38352, 2.936312, 0.676151], [2.379901, 6.435513, 0.46579], [1.151245, 4.749026, 1.790691], [-0.092425, 0.683221, 1.624274], [2.386175, 6.543896, 2.925133], [1.153931, 2.483196, 2.737286], [-0.083136, 0.766798, 4.080072], [2.379312, 4.335143, 3.854235], [3.642634, 8.363191, 13.217133], [1.164424, 4.838949, 13.301892], [-0.072498, 2.967825, 12.072625], [-0.074992, 6.567779, 12.066371], [1.154239, 4.819947, 10.871556], [1.139355, 8.340862, 10.876309], [2.396721, 6.657146, 9.653085], [1.155716, 2.612249, 9.899734], [1.173593, 8.439741, 8.428452], [-0.085779, 4.383194, 8.724693], [1.185512, 2.698118, 7.451443], [1.112512, 6.190089, 7.541632], [2.346497, 4.525806, 6.34354], [2.397672, 7.737611, 6.316265], [1.121789, 6.161914, 5.031634], [1.057268, 2.665029, 5.119624], [2.404647, 6.651714, 14.484877], [4.876486, 10.195574, 14.247075], [3.639179, 8.498731, 15.608399], [2.403068, 4.3991, 15.412652], [4.875822, 10.308007, 16.711811], [3.638929, 6.214938, 16.549468], [2.406278, 4.539951, 17.850843], [2.404523, 8.024927, 17.665389], [4.85643, 2.93096, 0.677243], [4.860034, 6.441733, 0.466701], [3.620267, 4.765815, 1.764567], [2.389265, 0.66294, 1.607943], [4.867534, 6.550617, 2.922085], [3.621622, 2.493279, 2.705247], [2.356685, 0.735214, 4.036352], [4.862277, 4.342146, 3.856024], [-1.300473, 8.364913, 13.212618], [3.63871, 4.837358, 13.30239], [2.394344, 2.983422, 12.092698], [2.394115, 6.567117, 12.063468], [3.631798, 4.842561, 10.868508], [3.630446, 8.345818, 10.887097], [4.860719, 6.665185, 9.65355], [3.627893, 2.609611, 9.995249], [3.619161, 8.444337, 8.430735], [2.366138, 4.448479, 8.774204], [3.636534, 2.831576, 7.739774], [3.653415, 6.184497, 7.55934], [4.91221, 4.50924, 6.341814], [4.842037, 8.06834, 6.254111], [3.641422, 6.123114, 5.041026], [3.6186, 2.491216, 5.35481], [4.874875, 6.655905, 14.481548], [-0.070034, 10.194739, 14.246983], [-1.303428, 8.493346, 15.614093], [4.872657, 4.400813, 15.414824], [-0.067298, 10.30615, 16.71455], [-1.302616, 6.21021, 16.551642], [4.874756, 4.539175, 17.856542], [4.872925, 8.029525, 17.661742], [-0.087101, 2.952808, 0.652841], [-0.090832, 6.43274, 0.470258], [6.089513, 4.742578, 1.785357], [4.853551, 0.658598, 1.607998], [-0.094688, 6.581597, 2.886552], [6.079257, 2.481622, 2.740571], [4.886567, 0.723519, 4.040648], [-0.094411, 4.374636, 3.85598], [1.172244, 8.365397, 13.211163], [6.113163, 4.838762, 13.304307], [4.877367, 2.985641, 12.093955], [4.87703, 6.565417, 12.06617], [6.107507, 4.821037, 10.874122], [-1.312247, 8.351122, 10.877718], [-0.079369, 6.633464, 9.648682], [6.099241, 2.608079, 9.90136], [-1.308278, 8.439104, 8.448637], [4.901663, 4.450461, 8.774992], [6.086039, 2.68425, 7.444866], [6.109283, 6.233591, 7.508446], [-0.086986, 4.472064, 6.309536], [-0.061735, 8.086978, 6.257356], [6.096604, 6.199179, 5.060686], [6.180162, 2.6551, 5.115238]]}}, {"cell": "(10-13) twin boundary with one Na", "site": "in place of one Co, 0.2 Å from site 1, with like sites only 2.33 Å apart, 11 neighbours at 2.40–2.67 Å and the next at 3.23", "energy_from_the_grain_eV": -0.414, "dft_version": "0.2.0", "k_mesh": [5, 4, 2], "energy_eV": -488978.25342020614, "stress_GPa": [[-0.04, -0.1395, -0.0268], [-0.1395, -2.2829, 1.076], [-0.0268, 1.076, -3.03]], "total_site_moment_bohr_magnetons": 180.59, "start_made_by": "relaxation in the learned potential PET-OMat", "start_angstrom": {"symbols": ["Co", "Co", "Co", "Co", "Co", "Co", "Co", "Co", "Co", "Co", "Co", "Co", "Co", "Co", "Co", "Co", "Co", "Co", "Co", "Co", "Co", "Co", "Co", "Co", "Co", "Co", "Co", "Co", "Co", "Co", "Co", "Co", "Co", "Co", "Co", "Co", "Co", "Co", "Co", "Co", "Co", "Co", "Co", "Co", "Co", "Co", "Co", "Co", "Co", "Co", "Co", "Co", "Co", "Co", "Co", "Co", "Co", "Co", "Co", "Co", "Co", "Co", "Co", "Co", "Co", "Co", "Co", "Co", "Co", "Co", "Co", "Co", "Co", "Co", "Co", "Co", "Co", "Co", "Co", "Co", "Co", "Co", "Co", "Co", "Co", "Co", "Co", "Co", "Co", "Co", "Na", "Co", "Co", "Co", "Co", "Co"], "cell": [[7.4136, 0.0, 0.0], [-1.2356, 7.573413, 0.0], [-1.215007, 3.408036, 18.323157]], "positions": [[-0.065202, 6.65638, 14.486459], [2.401885, 10.195243, 14.252026], [1.16875, 8.502471, 15.617086], [-0.067645, 4.404843, 15.424291], [2.404097, 10.316568, 16.724745], [1.168962, 6.224996, 16.561162], [-0.064092, 4.554732, 17.868524], [-0.064943, 8.04654, 17.674163], [2.384909, 2.965663, 0.679641], [2.38279, 6.460957, 0.48099], [1.155481, 4.788478, 1.786203], [-0.082908, 0.696319, 1.621362], [2.382114, 6.604025, 2.929237], [1.150032, 2.506774, 2.745763], [-0.084606, 0.805483, 4.112268], [2.380348, 4.337456, 3.878937], [3.642574, 8.356647, 13.227283], [1.166548, 4.830948, 13.311028], [-0.070946, 2.962954, 12.086592], [-0.070485, 6.546877, 12.071886], [1.16004, 4.797074, 10.869832], [1.152478, 8.336722, 10.894962], [2.388401, 6.607493, 9.666873], [1.13916, 2.58072, 9.891264], [1.157179, 8.390147, 8.481883], [-0.058305, 4.40792, 8.754208], [1.243391, 2.672913, 7.496178], [1.160707, 6.199974, 7.514667], [2.384123, 4.458317, 6.299247], [2.415259, 8.058712, 6.310933], [1.159958, 6.196053, 5.058716], [1.119778, 2.64301, 5.169507], [2.4041, 6.656646, 14.487231], [4.874834, 10.194726, 14.254997], [3.639202, 8.503324, 15.619938], [2.403113, 4.405176, 15.424225], [4.87583, 10.316528, 16.726343], [3.639742, 6.22402, 16.558046], [2.404392, 4.554776, 17.868223], [2.402463, 8.046568, 17.67524], [4.848845, 2.972045, 0.667066], [4.853574, 6.459274, 0.480672], [3.613639, 4.788682, 1.787931], [2.386868, 0.700848, 1.632564], [4.857223, 6.615807, 2.922277], [3.620101, 2.508055, 2.746388], [2.386294, 0.826262, 4.121647], [4.845014, 4.372475, 3.839429], [-1.300303, 8.356404, 13.223779], [3.636327, 4.831148, 13.310992], [2.397558, 2.962723, 12.072638], [2.395672, 6.547233, 12.072864], [3.62859, 4.804189, 10.866927], [3.626626, 8.325916, 10.904426], [4.859983, 6.598159, 9.664449], [3.642404, 2.58514, 9.896069], [3.58222, 8.330239, 8.518647], [2.390187, 4.404917, 8.745251], [3.546674, 2.68092, 7.498399], [3.620402, 6.167218, 7.526434], [4.82153, 4.504427, 6.247462], [4.864407, 7.868477, 6.225272], [3.602855, 6.157572, 5.034882], [3.647163, 2.648391, 5.168272], [4.876356, 6.655473, 14.488206], [-0.066502, 10.194792, 14.251181], [-1.302257, 8.503145, 15.618357], [4.874492, 4.404024, 15.424724], [-0.066345, 10.315631, 16.723126], [-1.301795, 6.223668, 16.557815], [4.876164, 4.557184, 17.86949], [4.875992, 8.044549, 17.673865], [-0.078861, 2.972205, 0.666196], [-0.083965, 6.459829, 0.480182], [6.093428, 4.797024, 1.779987], [4.851375, 0.695112, 1.624565], [-0.081427, 6.617955, 2.925051], [6.092769, 2.501164, 2.690062], [4.85652, 0.805795, 4.112752], [-0.070041, 4.374355, 3.841871], [1.171076, 8.359441, 13.218598], [6.108789, 4.829852, 13.309762], [4.86571, 2.96473, 12.086972], [4.868385, 6.546474, 12.074585], [6.102035, 4.808081, 10.864301], [-1.318354, 8.321836, 10.898541], [-0.073691, 6.600301, 9.661049], [6.100749, 2.591877, 9.975407], [-1.269804, 8.309253, 8.507092], [4.849478, 4.403955, 8.756832], [6.104103, 2.562412, 7.360623], [6.100664, 6.122201, 7.519374], [-0.035747, 4.506102, 6.249434], [-0.10992, 8.045733, 6.309095], [6.106517, 6.151685, 5.028944], [6.091502, 2.693443, 4.965324]]}, "relaxed_by_dft_angstrom": {"symbols": ["Co", "Co", "Co", "Co", "Co", "Co", "Co", "Co", "Co", "Co", "Co", "Co", "Co", "Co", "Co", "Co", "Co", "Co", "Co", "Co", "Co", "Co", "Co", "Co", "Co", "Co", "Co", "Co", "Co", "Co", "Co", "Co", "Co", "Co", "Co", "Co", "Co", "Co", "Co", "Co", "Co", "Co", "Co", "Co", "Co", "Co", "Co", "Co", "Co", "Co", "Co", "Co", "Co", "Co", "Co", "Co", "Co", "Co", "Co", "Co", "Co", "Co", "Co", "Co", "Co", "Co", "Co", "Co", "Co", "Co", "Co", "Co", "Co", "Co", "Co", "Co", "Co", "Co", "Co", "Co", "Co", "Co", "Co", "Co", "Co", "Co", "Co", "Co", "Co", "Co", "Na", "Co", "Co", "Co", "Co", "Co"], "cell": [[7.4136, 0.0, 0.0], [-1.2356, 7.573413, 0.0], [-1.215007, 3.408036, 18.323157]], "positions": [[-0.056062, 6.655192, 14.478705], [2.410509, 10.190323, 14.262456], [1.171528, 8.510229, 15.598096], [-0.063812, 4.402388, 15.437777], [2.407801, 10.322838, 16.71483], [1.171883, 6.223075, 16.572643], [-0.061587, 4.563413, 17.86203], [-0.059718, 8.046012, 17.679303], [2.385882, 2.973535, 0.674492], [2.384333, 6.467486, 0.486941], [1.156503, 4.805058, 1.770712], [-0.079818, 0.696111, 1.634356], [2.386123, 6.619702, 2.923004], [1.148471, 2.508728, 2.753938], [-0.095603, 0.839819, 4.122298], [2.377205, 4.337813, 3.875324], [3.65701, 8.34375, 13.232192], [1.168012, 4.819926, 13.305903], [-0.070372, 2.941244, 12.078532], [-0.074886, 6.537644, 12.067048], [1.160313, 4.760298, 10.876444], [1.116201, 8.32341, 10.881005], [2.378072, 6.594877, 9.685635], [1.113288, 2.56715, 9.883505], [1.170614, 8.373358, 8.493704], [-0.074961, 4.390656, 8.742765], [1.259196, 2.672914, 7.501184], [1.155936, 6.225531, 7.507404], [2.385389, 4.473276, 6.292811], [2.411139, 8.091301, 6.3172], [1.161356, 6.205206, 5.065751], [1.124766, 2.661448, 5.171797], [2.411552, 6.655428, 14.482614], [4.881098, 10.191356, 14.261318], [3.643104, 8.507357, 15.61129], [2.406021, 4.405397, 15.432328], [4.878646, 10.322906, 16.718041], [3.644265, 6.22137, 16.565194], [2.40737, 4.565079, 17.85903], [2.403597, 8.047552, 17.67975], [4.845695, 2.991137, 0.656554], [4.854317, 6.461383, 0.488704], [3.614616, 4.803774, 1.771734], [2.388723, 0.707795, 1.644285], [4.860757, 6.630588, 2.919287], [3.622643, 2.511342, 2.755364], [2.385355, 0.835907, 4.120077], [4.833508, 4.389756, 3.837174], [-1.283673, 8.342614, 13.235547], [3.639501, 4.815728, 13.304182], [2.399361, 2.9466, 12.082262], [2.389569, 6.527233, 12.075575], [3.623489, 4.776478, 10.867705], [3.601962, 8.308756, 10.905222], [4.855943, 6.558736, 9.661188], [3.622425, 2.567916, 9.8994], [3.602146, 8.327699, 8.534117], [2.379099, 4.408293, 8.735328], [3.56158, 2.69291, 7.510337], [3.600961, 6.188357, 7.534046], [4.819546, 4.518554, 6.26184], [4.864753, 7.771078, 6.240412], [3.585182, 6.169424, 5.037419], [3.64157, 2.66976, 5.171881], [4.883596, 6.654536, 14.481487], [-0.061063, 10.191454, 14.259101], [-1.299949, 8.506504, 15.611884], [4.876635, 4.400498, 15.439665], [-0.062891, 10.321907, 16.713041], [-1.299103, 6.221075, 16.564267], [4.879219, 4.566567, 17.870873], [4.878412, 8.043157, 17.679762], [-0.073129, 2.992652, 0.654686], [-0.081556, 6.461393, 0.489151], [6.094061, 4.812038, 1.775735], [4.847568, 0.69562, 1.636614], [-0.086238, 6.639149, 2.921796], [6.093113, 2.499486, 2.673154], [4.86502, 0.833947, 4.119427], [-0.059428, 4.38948, 3.837067], [1.187513, 8.348788, 13.217353], [6.11321, 4.819518, 13.305669], [4.867201, 2.943815, 12.078246], [4.862424, 6.529157, 12.076515], [6.096851, 4.785829, 10.897361], [-1.354906, 8.311751, 10.906835], [-0.076412, 6.55606, 9.649986], [6.080648, 2.585287, 9.95308], [-1.260818, 8.305993, 8.529537], [4.854976, 4.382832, 8.744683], [6.118947, 2.518976, 7.309182], [6.104926, 6.149353, 7.519381], [-0.031707, 4.511061, 6.263151], [-0.105692, 8.069722, 6.319249], [6.115135, 6.162113, 5.021766], [6.088805, 2.779283, 4.921568]]}}, {"cell": "clean Σ7(0001) twist boundary", "dft_version": "0.2.0", "k_mesh": [5, 5, 2], "energy_eV": -431046.17620130535, "stress_GPa": [[-1.3442, -0.006, 0.0108], [-0.006, -1.329, -0.0313], [0.0108, -0.0313, -3.2466]], "total_site_moment_bohr_magnetons": 160.09, "start_made_by": "relaxation in the learned potential PET-OMat", "start_angstrom": {"symbols": ["Co", "Co", "Co", "Co", "Co", "Co", "Co", "Co", "Co", "Co", "Co", "Co", "Co", "Co", "Co", "Co", "Co", "Co", "Co", "Co", "Co", "Co", "Co", "Co", "Co", "Co", "Co", "Co", "Co", "Co", "Co", "Co", "Co", "Co", "Co", "Co", "Co", "Co", "Co", "Co", "Co", "Co", "Co", "Co", "Co", "Co", "Co", "Co", "Co", "Co", "Co", "Co", "Co", "Co", "Co", "Co", "Co", "Co", "Co", "Co", "Co", "Co", "Co", "Co", "Co", "Co", "Co", "Co", "Co", "Co", "Co", "Co", "Co", "Co", "Co", "Co", "Co", "Co", "Co", "Co", "Co", "Co", "Co", "Co"], "cell": [[6.178, 2.140122, 0.0], [1.2356, 6.420366, 0.0], [1.2356, -3.56687, 24.167073]], "positions": [[3.109958, 3.232717, 21.205928], [8.099019, 4.728176, 19.216501], [3.102737, -1.06841, 21.168282], [1.842533, -1.735277, 19.167559], [4.30839, 1.082923, 21.205928], [3.066512, 0.329176, 19.167559], [5.570951, 3.195693, 21.205928], [4.329766, 2.503778, 19.193029], [5.565366, -1.063092, 21.180393], [5.607125, 4.547676, 19.216501], [6.792076, 1.072266, 21.168282], [5.461155, 0.375604, 19.216501], [8.036886, 3.227232, 21.168282], [6.844653, 2.497068, 19.167559], [0.62075, 0.366037, 1.018913], [8.038783, 4.641519, 23.182431], [1.853599, 2.504658, 1.017459], [1.856845, -1.771724, 23.183884], [3.093213, 4.64079, 1.018913], [3.09092, 0.359794, 23.183884], [4.332936, 6.784751, 1.018913], [4.329766, 2.503778, 23.198662], [4.329766, 2.503778, 1.002681], [4.326596, -1.777195, 23.182431], [5.568612, 4.647761, 1.017459], [5.56632, 0.366766, 23.182431], [6.802687, 6.77928, 1.017459], [6.805933, 2.502897, 23.183884], [0.560513, 0.27938, 4.984842], [5.549575, 1.774838, 2.995415], [1.814879, 2.510487, 5.033784], [0.622646, 1.780323, 3.033061], [3.198378, 4.631952, 4.984842], [1.867456, 3.935289, 3.033061], [3.052408, 0.459879, 4.984842], [3.094166, 6.070648, 3.02095], [4.329766, 2.503778, 5.008314], [3.088582, 1.811862, 2.995415], [5.593021, 4.678379, 5.033784], [4.351142, 3.924633, 2.995415], [6.816999, 6.742833, 5.033784], [5.556796, 6.075965, 3.033061], [1.35106, -1.677017, 15.078952], [6.196111, 0.234161, 17.068379], [4.862754, 3.838095, 15.116598], [3.460077, 3.582513, 17.117321], [7.140845, 2.893567, 15.078952], [5.698824, 2.717583, 17.117321], [3.261794, -0.125582, 15.078952], [1.858566, -0.349718, 17.091851], [6.800966, 5.357274, 15.104486], [4.126539, -1.165478, 17.068379], [2.90772, 2.2982, 15.116598], [7.609048, 4.162406, 17.068379], [5.218825, 1.375039, 15.116598], [3.830398, 1.211237, 17.117321], [2.564355, 4.742569, 11.098894], [6.095178, 0.264987, 13.102449], [4.855951, 3.824851, 11.100347], [3.448776, 3.620003, 13.100996], [7.151322, 2.913273, 11.098894], [5.736941, 2.708625, 13.100996], [3.273622, -0.144509, 11.098894], [1.858566, -0.349718, 13.086218], [6.800966, 5.357274, 11.115126], [5.38591, 5.152064, 13.102449], [2.922591, 2.298931, 11.100347], [1.508211, 2.094282, 13.102449], [5.210756, 1.387552, 11.100347], [3.803581, 1.182705, 13.100996], [2.463421, 4.773394, 7.132964], [7.308473, 6.684573, 9.122391], [4.829134, 3.796319, 7.084023], [3.440708, 3.632517, 9.084745], [1.050484, 0.84515, 7.132964], [5.751812, 2.709356, 9.084745], [4.532993, 6.173033, 7.132964], [1.858566, -0.349718, 9.096857], [6.800966, 5.357274, 7.109492], [5.397738, 5.133138, 9.122391], [2.960709, 2.289972, 7.084023], [1.518688, 2.113989, 9.122391], [5.199456, 1.425042, 7.084023], [3.796779, 1.169461, 9.084745]]}, "relaxed_by_dft_angstrom": {"symbols": ["Co", "Co", "Co", "Co", "Co", "Co", "Co", "Co", "Co", "Co", "Co", "Co", "Co", "Co", "Co", "Co", "Co", "Co", "Co", "Co", "Co", "Co", "Co", "Co", "Co", "Co", "Co", "Co", "Co", "Co", "Co", "Co", "Co", "Co", "Co", "Co", "Co", "Co", "Co", "Co", "Co", "Co", "Co", "Co", "Co", "Co", "Co", "Co", "Co", "Co", "Co", "Co", "Co", "Co", "Co", "Co", "Co", "Co", "Co", "Co", "Co", "Co", "Co", "Co", "Co", "Co", "Co", "Co", "Co", "Co", "Co", "Co", "Co", "Co", "Co", "Co", "Co", "Co", "Co", "Co", "Co", "Co", "Co", "Co"], "cell": [[6.178, 2.140122, 0.0], [1.2356, 6.420366, 0.0], [1.2356, -3.56687, 24.167073]], "positions": [[3.113488, 3.237392, 21.178122], [8.104955, 4.732617, 19.207993], [3.109112, -1.064983, 21.14821], [1.845696, -1.74068, 19.164713], [4.302576, 1.083643, 21.178122], [3.06961, 0.334617, 19.164713], [5.573234, 3.190298, 21.178122], [4.329766, 2.503778, 19.206269], [5.565366, -1.063092, 21.175832], [5.608003, 4.540315, 19.207993], [6.791856, 1.065032, 21.14821], [5.454341, 0.378523, 19.207993], [8.030731, 3.231041, 21.14821], [6.838393, 2.497031, 19.164713], [0.619379, 0.366729, 1.002921], [8.040153, 4.640826, 23.198422], [1.853692, 2.502887, 0.995248], [1.855358, -1.77269, 23.206095], [3.093298, 4.639257, 1.002921], [3.0925, 0.358989, 23.206095], [4.334221, 6.785591, 1.002921], [4.329766, 2.503778, 23.218346], [4.329766, 2.503778, 0.982997], [4.325311, -1.778036, 23.198422], [5.567032, 4.648567, 0.995248], [5.566234, 0.368299, 23.198422], [6.804175, 6.780246, 0.995248], [6.805841, 2.504668, 23.206095], [0.554578, 0.274939, 4.99335], [5.546044, 1.770163, 3.023222], [1.821139, 2.510525, 5.03663], [0.628802, 1.776515, 3.053133], [3.205192, 4.629032, 4.99335], [1.867677, 3.942524, 3.053133], [3.051529, 0.467241, 4.99335], [3.094166, 6.070648, 3.025511], [4.329766, 2.503778, 4.995074], [3.086298, 1.817257, 3.023222], [5.589923, 4.672939, 5.03663], [4.356956, 3.923913, 3.023222], [6.813837, 6.748235, 5.03663], [5.55042, 6.072539, 3.053133], [1.356725, -1.678507, 15.106758], [6.203522, 0.234343, 17.076887], [4.869883, 3.839346, 15.13667], [3.459219, 3.588715, 17.120167], [7.136722, 2.889405, 15.106758], [5.704623, 2.715225, 17.120167], [3.260251, -0.119931, 15.106758], [1.858566, -0.349718, 17.078611], [6.800966, 5.357274, 15.109048], [4.122676, -1.15915, 17.076887], [2.903072, 2.303748, 15.13667], [7.6055, 4.155896, 17.076887], [5.216344, 1.368239, 15.13667], [3.825457, 1.207394, 17.120167], [2.563706, 4.741177, 11.114885], [6.095826, 0.266379, 13.086458], [4.854928, 3.8263, 11.122559], [3.44701, 3.619842, 13.078785], [7.15044, 2.914531, 11.114885], [5.737685, 2.710235, 13.078785], [3.275152, -0.144374, 11.114885], [1.858566, -0.349718, 13.066533], [6.800966, 5.357274, 11.13481], [5.384381, 5.15193, 13.086458], [2.921848, 2.29732, 11.122559], [1.509092, 2.093025, 13.086458], [5.212523, 1.387713, 11.122559], [3.804604, 1.181256, 13.078785], [2.45601, 4.773212, 7.124457], [7.302807, 6.686062, 9.094585], [4.834076, 3.800162, 7.081176], [3.443188, 3.639317, 9.064674], [1.054032, 0.851659, 7.124457], [5.756461, 2.703808, 9.064674], [4.536856, 6.166706, 7.124457], [1.858566, -0.349718, 9.092295], [6.800966, 5.357274, 7.122733], [5.399281, 5.127486, 9.094585], [2.95491, 2.292331, 7.081176], [1.52281, 2.118151, 9.094585], [5.200313, 1.418841, 7.081176], [3.78965, 1.168209, 9.064674]]}}, {"cell": "Σ7(0001) twist boundary with one Na", "site": "in place of one Co, 0.4 Å from site 1, with like sites only 2.26 Å apart, 10 neighbours at 2.32–2.64 Å and the next at 3.12", "energy_from_the_grain_eV": -0.807, "dft_version": "0.2.0", "k_mesh": [5, 5, 2], "energy_eV": -427400.7282869539, "stress_GPa": [[-2.6016, -0.0005, 0.03], [-0.0005, -2.5963, -0.0072], [0.03, -0.0072, -4.7835]], "total_site_moment_bohr_magnetons": 157.47, "start_made_by": "relaxation in the learned potential PET-OMat", "start_angstrom": {"symbols": ["Co", "Co", "Co", "Co", "Co", "Co", "Co", "Co", "Co", "Co", "Co", "Co", "Co", "Co", "Co", "Co", "Co", "Co", "Co", "Co", "Co", "Co", "Co", "Co", "Co", "Co", "Co", "Co", "Na", "Co", "Co", "Co", "Co", "Co", "Co", "Co", "Co", "Co", "Co", "Co", "Co", "Co", "Co", "Co", "Co", "Co", "Co", "Co", "Co", "Co", "Co", "Co", "Co", "Co", "Co", "Co", "Co", "Co", "Co", "Co", "Co", "Co", "Co", "Co", "Co", "Co", "Co", "Co", "Co", "Co", "Co", "Co", "Co", "Co", "Co", "Co", "Co", "Co", "Co", "Co", "Co", "Co", "Co", "Co"], "cell": [[6.178, 2.140122, 0.0], [1.2356, 6.420366, 0.0], [1.2356, -3.56687, 24.167073]], "positions": [[3.276505, 3.426429, 21.167171], [8.238228, 4.88813, 19.167262], [3.292228, -0.875256, 21.159012], [2.062553, -1.60951, 19.172926], [4.478833, 1.281299, 21.151278], [3.206276, 0.491577, 19.212746], [5.739844, 3.402495, 21.142076], [4.469644, 2.70544, 19.189011], [5.755223, -0.837241, 21.174526], [5.851073, 4.821761, 19.207082], [6.994867, 1.275602, 21.14981], [5.701132, 0.672684, 19.207082], [8.200517, 3.438223, 21.14981], [6.973511, 2.70834, 19.163646], [0.800403, 0.568951, 0.986531], [8.21701, 4.847169, 23.189771], [2.037546, 2.715262, 0.967368], [2.0352, -1.572739, 23.19599], [3.280511, 4.842576, 0.973587], [3.271452, 0.56654, 23.184223], [4.514037, 6.993707, 0.972283], [4.508995, 2.708932, 23.193463], [4.501042, 2.704124, 0.969895], [4.50963, -1.574932, 23.178004], [5.73683, 4.850805, 0.966064], [5.744847, 0.572934, 23.178004], [6.982846, 6.983851, 0.966064], [6.979681, 2.710151, 23.184778], [0.795839, 0.563817, 5.107405], [5.708348, 1.970108, 2.972993], [2.046188, 2.825407, 5.005752], [0.806564, 2.029277, 2.965259], [3.379826, 4.784881, 5.011417], [2.056925, 4.183803, 3.016055], [3.380783, 0.619778, 5.018669], [3.306635, 6.257395, 2.949745], [4.405985, 2.652098, 4.989668], [3.225139, 1.996423, 3.023789], [5.648493, 4.915107, 5.013004], [4.54061, 4.096949, 3.023789], [6.960505, 6.877821, 5.013004], [5.737797, 6.271824, 3.00431], [1.173257, -1.870992, 15.150578], [5.962764, -0.043507, 17.085403], [4.692832, 3.611706, 15.142845], [3.27212, 3.427959, 17.12804], [6.975652, 2.704219, 15.121734], [5.608997, 2.484757, 17.118338], [3.092606, -0.319, 15.14071], [1.681681, -0.513261, 17.102254], [6.606868, 5.140092, 15.117463], [3.869161, -1.442447, 17.085403], [2.72538, 2.109496, 15.142845], [7.472895, 4.004652, 17.124003], [5.057822, 1.162778, 15.132977], [3.6924, 1.053276, 17.079738], [2.381917, 4.525766, 11.147503], [5.924463, 0.057195, 13.11405], [4.674464, 3.641618, 11.153724], [3.271209, 3.421594, 13.105664], [6.978892, 2.709638, 11.155568], [5.565158, 2.508317, 13.094477], [3.105677, -0.346528, 11.153855], [1.684108, -0.556643, 13.097004], [6.620933, 5.159756, 11.157548], [5.209024, 4.949022, 13.11405], [2.760127, 2.096327, 11.153724], [1.335681, 1.893576, 13.100697], [5.038006, 1.172089, 11.160076], [3.627975, 0.978613, 13.10783], [2.335391, 4.540151, 7.084394], [7.13744, 6.498978, 9.089194], [4.711722, 3.671859, 7.090058], [3.275455, 3.428556, 9.071565], [0.805323, 0.574768, 7.417641], [5.525407, 2.498347, 9.162087], [4.307466, 6.01117, 7.088476], [1.708371, -0.593045, 9.1776], [6.68768, 5.156557, 7.110225], [5.238715, 4.946968, 9.089194], [2.763543, 2.059278, 7.090058], [1.358315, 1.93821, 9.154353], [5.006492, 1.225127, 7.09414], [3.609513, 0.954024, 9.096928]]}, "relaxed_by_dft_angstrom": {"symbols": ["Co", "Co", "Co", "Co", "Co", "Co", "Co", "Co", "Co", "Co", "Co", "Co", "Co", "Co", "Co", "Co", "Co", "Co", "Co", "Co", "Co", "Co", "Co", "Co", "Co", "Co", "Co", "Co", "Na", "Co", "Co", "Co", "Co", "Co", "Co", "Co", "Co", "Co", "Co", "Co", "Co", "Co", "Co", "Co", "Co", "Co", "Co", "Co", "Co", "Co", "Co", "Co", "Co", "Co", "Co", "Co", "Co", "Co", "Co", "Co", "Co", "Co", "Co", "Co", "Co", "Co", "Co", "Co", "Co", "Co", "Co", "Co", "Co", "Co", "Co", "Co", "Co", "Co", "Co", "Co", "Co", "Co", "Co", "Co"], "cell": [[6.178, 2.140122, 0.0], [1.2356, 6.420366, 0.0], [1.2356, -3.56687, 24.167073]], "positions": [[3.270804, 3.420267, 21.170258], [8.240682, 4.882959, 19.164165], [3.288, -0.879572, 21.171915], [2.05228, -1.614839, 19.161053], [4.481839, 1.27397, 21.173546], [3.202755, 0.477954, 19.208814], [5.730398, 3.401388, 21.159039], [4.461272, 2.710508, 19.165398], [5.749433, -0.837549, 21.171991], [5.852222, 4.828825, 19.208351], [6.999102, 1.278315, 21.157535], [5.69962, 0.669205, 19.210868], [8.20366, 3.438347, 21.157696], [6.978976, 2.705478, 19.184257], [0.79996, 0.567152, 0.98014], [8.213829, 4.843182, 23.184462], [2.036709, 2.706699, 0.985262], [2.032704, -1.572868, 23.184625], [3.270656, 4.845996, 0.984758], [3.267989, 0.562102, 23.167371], [4.509947, 6.99237, 0.984779], [4.508727, 2.708091, 23.184725], [4.50683, 2.707666, 0.984694], [4.510957, -1.574355, 23.167275], [5.736567, 4.846768, 0.984706], [5.740439, 0.570354, 23.167043], [6.98131, 6.982083, 0.985142], [6.977867, 2.705994, 23.185868], [0.804038, 0.568847, 5.16067], [5.716873, 1.984704, 2.963434], [2.039109, 2.816972, 5.004397], [0.806679, 2.022337, 2.963343], [3.366695, 4.793281, 5.004787], [2.059971, 4.180389, 3.004043], [3.37378, 0.603721, 5.003661], [3.293955, 6.256035, 2.962753], [4.41582, 2.656254, 5.002977], [3.22159, 1.991629, 3.004254], [5.665916, 4.917325, 5.002425], [4.536348, 4.092233, 3.004329], [6.961369, 6.886406, 5.001469], [5.743471, 6.27437, 2.989043], [1.173077, -1.860769, 15.138809], [5.954578, -0.04413, 17.084253], [4.691538, 3.607091, 15.140269], [3.275799, 3.423049, 17.109577], [6.981116, 2.71085, 15.119445], [5.612772, 2.495215, 17.128148], [3.099013, -0.31987, 15.121993], [1.675764, -0.505605, 17.123856], [6.606515, 5.144404, 15.123427], [3.874339, -1.439903, 17.081697], [2.725422, 2.105985, 15.1399], [7.47786, 4.003248, 17.12475], [5.063114, 1.168592, 15.124062], [3.70438, 1.056826, 17.084004], [2.37927, 4.525209, 11.141395], [5.923976, 0.058503, 13.120721], [4.676271, 3.647347, 11.141158], [3.27502, 3.423893, 13.113867], [6.981002, 2.710229, 11.143343], [5.563191, 2.51243, 13.095623], [3.103108, -0.333002, 11.152308], [1.683997, -0.558975, 13.095663], [6.613333, 5.153449, 11.152302], [5.213341, 4.952324, 13.120721], [2.767362, 2.097504, 11.141212], [1.341515, 1.897428, 13.095793], [5.048989, 1.169891, 11.15181], [3.629416, 0.98083, 13.120453], [2.344723, 4.542545, 7.075977], [7.140004, 6.512357, 9.092221], [4.707826, 3.663621, 7.077539], [3.273177, 3.422186, 9.046336], [0.800702, 0.567026, 7.483845], [5.503493, 2.500572, 9.184409], [4.3107, 6.014055, 7.082137], [1.720883, -0.605251, 9.184322], [6.685727, 5.164194, 7.082883], [5.251195, 4.9493, 9.092702], [2.764189, 2.056456, 7.0781], [1.359348, 1.95119, 9.184784], [4.998486, 1.225946, 7.082099], [3.606316, 0.945777, 9.093101]]}}], "run_times": ["r²SCAN lattice constants in the DFT code (2 atoms): 114 s on 16 vCPUs (AMD EPYC).", "r²SCAN equation of state in the DFT code (2 atoms): 35 s on 16 vCPUs (AMD EPYC).", "vibrations with the learned potential PET-OMat (96 atoms): 72 s on 16 vCPUs (AMD EPYC).", "search for sites, and vibrations, with the learned potential PET-OMat, 4 runs (80 to 96 atoms): 88 to 180 s each on 16 vCPUs (AMD EPYC, Intel Xeon).", "r²SCAN relaxation, 11 runs (80 to 96 atoms): 153 to 3,017 s each on 60 vCPUs (AMD EPYC).", "search for the boundary's structure with the learned potential PET-OMat, 3 runs (80 to 96 atoms): 78 to 117 s each on 16 vCPUs (Intel Xeon).", "r²SCAN relaxation (84 atoms): 2,105 s on 16 vCPUs (Intel Xeon)."]}